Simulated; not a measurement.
{"material": "La in Cu at 900 K", "family": "solutes at the grain boundaries of a chip's metals", "design": {"metal": "Cu", "solute": "La", "kelvin": 900}, "subject": "A solute's segregation to high-angle grain boundaries of a metal", "method": "The DFT code: r²SCAN with PAW at 420 eV and Gaussian smearing of 0.2 eV, extrapolated to none, with spin where the host is Ni, and a starting spin on solutes that may keep one. One solute lies in a cube of 108 atoms, or at one of three high-angle boundaries in a periodic bicrystal of 88 to 100. The learned potential PET-OMat (or PET-MAD, for O and F in Ni) picks up to four sites at each, and DFT relaxes them. The boundaries' widths, the harmonic vibrations and the thermal expansion come from such a potential. White and Coghlan's isotherm combines the sites. Each energy is corrected, from DFT's stress, for the strain that the cell would release if the grain could swell or the boundary widen. The boundary's stiffness is the potential's.", "check_against_measurements": {"summary": "Fourteen pairs, eleven in Cu or Ni and one each in Al, Pt and Nb, were compared with tracer diffusion, Auger spectra, microanalysis and boundary energies (among them Divinski and co-workers' on Ag, Bi, Ge and Ni in Cu), whose methods can differ by 0.3 eV, and by 0.9 for Fe in Cu. The change between two solutes, which was tested only in Cu and Ni, was 0.28 eV off, against 0.46 for predicting no change (in Cu alone, 0.27 against 0.34), with 17 of 18 large changes in the right direction, and our values were on average 0.2 eV too strong, and up to 0.5, or 0.7 for Co in Nb, a metal that isn't offered because one of our boundaries in it is unsound. The measured values were about 0.6 of ours, so the error grows with the strength, and none stronger than −1.1 eV was checked outside Fe. In Fe, which isn't offered, ten pairs did worse than predicting no change (0.55 against 0.35). Six more pairs, whose measurements are probably only bounds, came out 0.2 to 0.7 eV stronger than those, and nothing checks a solute in Ag, the deepest site or the added volume. The clean boundaries' energies, which the reports print, failed a check against hot metals (0.92 J/m² in Cu, against 0.63).", "properties": {"free energy of segregation to the boundaries": {"bar": "missed, with an error in a change of 0.28 eV on the fourteen pairs that we picked after seeing the measurements and before calculating, which is just at the bar and beats the 0.46 of predicting no change, and of 0.47 eV, with 12 of 18 large changes in the right direction, under the rules as first written, where predicting no change gives 0.39", "least_change_taken_as_resolved": "0.55 eV"}}, "failed": {"a clean boundary's energy": "an error in a change of 0.60 in the logarithm, against a bar of 0.30 and 0.50 for predicting no change"}}, "limits": "Three ordered boundaries stand for a polycrystal's. The sites fill independently, so solutes neither attract nor repel one another, beyond their own images 7 to 10 Å away. Whether the solute would dissolve or precipitate isn't tested. A site is set aside if the boundary rebuilds around it and stays so without the solute. In the small cell one grain can slide about 1 Å towards a solute. Such sites are kept, and their number is rough. A solute with no preference comes out near −0.05 eV, since the sites that are counted can make several monolayers. A solute with spin starts from one state in each cell, and no lower one is sought. In test cells of non-magnetic metals, of which only Cu's had a grain boundary, other starts lowered none by more than 0.13 eV, except Co in Au (0.7 eV).", "values": [{"property": "volume that one dissolved atom adds", "value": 22.437, "unit": "Å³"}, {"property": "free energy of segregation to the boundaries", "value": -1.853, "unit": "eV"}, {"property": "segregation energy at the deepest site that was calculated", "value": -2.425, "unit": "eV"}], "free_energy_of_segregation_eV_by_kelvin": {"400": -1.951, "500": -1.931, "600": -1.912, "700": -1.893, "800": -1.873, "900": -1.853}, "report": "Cu is fcc here, with a = 3.577 Å and a bulk modulus of 163 GPa.\nIn the grain, La (in place of one Cu, 12 neighbours at 2.72 Å and the next at 3.57) changes the volume by +22.44 Å³, or +196% of one Cu atom's. The learned potential PET-OMat relaxed that cell, and r²SCAN relaxed it further.\nThe energy to move one La from the grain to each site, without vibrations, so that a negative one attracts it. The learned potential PET-OMat picked and first relaxed these sites, and r²SCAN in the DFT code relaxed them further wherever its forces asked for that. A site's number names a place in that clean boundary, and is the same for every solute in this metal. Its count can take in other sites that are nearly alike.\n  Σ5(210) tilt, clean 1.04 J/m² at 0 K:\n    -2.43 eV, counted as 0.9 sites/nm² (in place of one Cu, with the grains slid, 16 neighbours at 2.77–3.48 Å and the next at 3.71)\n    -2.38 eV, counted as 7.0 sites/nm² (in place of one Cu, 1.3 Å from site 1, with like sites only 2.27 Å apart, 11 neighbours at 2.74–3.14 Å and the next at 3.33)\n    -2.06 eV, counted as 14.0 sites/nm² (in place of one Cu, 0.6 Å from site 2, 15 neighbours at 2.71–3.16 Å and the next at 3.61)\n    Sites set aside, since the metal stayed rebuilt in the potential once the solute was gone: 4.\n  Σ9(221) tilt, clean 0.86 J/m² at 0 K:\n    -2.01 eV, counted as 5.2 sites/nm² (in place of one Cu, 0.8 Å from site 3, with like sites only 2.53 Å apart, 17 neighbours at 2.76–3.52 Å and the next at 3.90)\n    -1.97 eV, counted as 5.2 sites/nm² (in place of one Cu, 0.8 Å from site 4, with like sites only 2.53 Å apart, 17 neighbours at 2.77–3.50 Å and the next at 3.97)\n    -1.50 eV, counted as 5.2 sites/nm² (in place of one Cu, 1.0 Å from site 11, with like sites only 2.51 Å apart, 16 neighbours at 2.76–3.44 Å and the next at 3.79)\n    Sites set aside, since the metal stayed rebuilt in the potential once the solute was gone: 5.\n  Σ5(100) twist, clean 0.87 J/m² at 0 K:\n    -2.04 eV, counted as 3.1 sites/nm² (in place of one Cu, with the grains slid, 13 neighbours at 2.71–3.23 Å and the next at 3.40)\n    -1.82 eV, counted as 6.3 sites/nm² (in place of one Cu, with the grains slid, 12 neighbours at 2.67–2.98 Å and the next at 3.31)\n    -1.78 eV, counted as 6.3 sites/nm² (in place of one Cu, 0.0 Å from site 2, 12 neighbours at 2.79–2.92 Å and the next at 3.36)\n    Sites set aside, since the metal stayed rebuilt in the potential once the solute was gone: 1.\nTo the three boundaries together, at 900 K and a quarter of a monolayer, the free energy of segregation is -1.85 eV. It would be -2.05 without the vibrations and thermal expansion, which are the learned potential's, on the structures that it relaxed.\nThe isotherm gives every solute a lone atom's energy, even on neighbouring sites. If only every second one could fill where like sites are marked as close, and no site but those listed, the free energy would be -1.79 eV.", "cells": [{"cell": "clean grain", "dft_version": "0.2.0", "k_mesh": [6, 6, 6], "energy_eV": -716173.368090774, "stress_GPa": [[-0.0239, 0.0, -0.0], [0.0, -0.0239, -0.0], [-0.0, -0.0, -0.0239]], "total_site_moment_bohr_magnetons": 0.0, "start_made_by": "the ideal lattice", "start_angstrom": {"symbols": ["Cu", "Cu", "Cu", "Cu", "Cu", "Cu", "Cu", "Cu", "Cu", "Cu", "Cu", "Cu", "Cu", "Cu", "Cu", "Cu", "Cu", "Cu", "Cu", "Cu", "Cu", "Cu", "Cu", "Cu", "Cu", "Cu", "Cu", "Cu", "Cu", "Cu", "Cu", "Cu", "Cu", "Cu", "Cu", "Cu", "Cu", "Cu", "Cu", "Cu", "Cu", "Cu", "Cu", "Cu", "Cu", "Cu", "Cu", "Cu", "Cu", "Cu", "Cu", "Cu", "Cu", "Cu", "Cu", "Cu", "Cu", "Cu", "Cu", "Cu", "Cu", "Cu", "Cu", "Cu", "Cu", "Cu", "Cu", "Cu", "Cu", "Cu", "Cu", "Cu", "Cu", "Cu", "Cu", "Cu", "Cu", "Cu", "Cu", "Cu", "Cu", "Cu", "Cu", "Cu", "Cu", "Cu", "Cu", "Cu", "Cu", "Cu", "Cu", "Cu", "Cu", "Cu", "Cu", "Cu", "Cu", "Cu", "Cu", "Cu", "Cu", "Cu", "Cu", "Cu", "Cu", "Cu", "Cu", "Cu"], "cell": [[10.7304, 0.0, 0.0], [0.0, 10.7304, 0.0], [0.0, 0.0, 10.7304]], "positions": [[0.0, 0.0, 0.0], [0.0, 1.7884, 1.7884], [1.7884, 0.0, 1.7884], [1.7884, 1.7884, 0.0], [0.0, 0.0, 3.5768], [0.0, 1.7884, 5.3652], [1.7884, 0.0, 5.3652], [1.7884, 1.7884, 3.5768], [0.0, 0.0, 7.1536], [0.0, 1.7884, 8.942], [1.7884, 0.0, 8.942], [1.7884, 1.7884, 7.1536], [0.0, 3.5768, 0.0], [0.0, 5.3652, 1.7884], [1.7884, 3.5768, 1.7884], [1.7884, 5.3652, 0.0], [0.0, 3.5768, 3.5768], [0.0, 5.3652, 5.3652], [1.7884, 3.5768, 5.3652], [1.7884, 5.3652, 3.5768], [0.0, 3.5768, 7.1536], [0.0, 5.3652, 8.942], [1.7884, 3.5768, 8.942], [1.7884, 5.3652, 7.1536], [0.0, 7.1536, 0.0], [0.0, 8.942, 1.7884], [1.7884, 7.1536, 1.7884], [1.7884, 8.942, 0.0], [0.0, 7.1536, 3.5768], [0.0, 8.942, 5.3652], [1.7884, 7.1536, 5.3652], [1.7884, 8.942, 3.5768], [0.0, 7.1536, 7.1536], [0.0, 8.942, 8.942], [1.7884, 7.1536, 8.942], [1.7884, 8.942, 7.1536], [3.5768, 0.0, 0.0], [3.5768, 1.7884, 1.7884], [5.3652, 0.0, 1.7884], [5.3652, 1.7884, 0.0], [3.5768, 0.0, 3.5768], [3.5768, 1.7884, 5.3652], [5.3652, 0.0, 5.3652], [5.3652, 1.7884, 3.5768], [3.5768, 0.0, 7.1536], [3.5768, 1.7884, 8.942], [5.3652, 0.0, 8.942], [5.3652, 1.7884, 7.1536], [3.5768, 3.5768, 0.0], [3.5768, 5.3652, 1.7884], [5.3652, 3.5768, 1.7884], [5.3652, 5.3652, 0.0], [3.5768, 3.5768, 3.5768], [3.5768, 5.3652, 5.3652], [5.3652, 3.5768, 5.3652], [5.3652, 5.3652, 3.5768], [3.5768, 3.5768, 7.1536], [3.5768, 5.3652, 8.942], [5.3652, 3.5768, 8.942], [5.3652, 5.3652, 7.1536], [3.5768, 7.1536, 0.0], [3.5768, 8.942, 1.7884], [5.3652, 7.1536, 1.7884], [5.3652, 8.942, 0.0], [3.5768, 7.1536, 3.5768], [3.5768, 8.942, 5.3652], [5.3652, 7.1536, 5.3652], [5.3652, 8.942, 3.5768], [3.5768, 7.1536, 7.1536], [3.5768, 8.942, 8.942], [5.3652, 7.1536, 8.942], [5.3652, 8.942, 7.1536], [7.1536, 0.0, 0.0], [7.1536, 1.7884, 1.7884], [8.942, 0.0, 1.7884], [8.942, 1.7884, 0.0], [7.1536, 0.0, 3.5768], [7.1536, 1.7884, 5.3652], [8.942, 0.0, 5.3652], [8.942, 1.7884, 3.5768], [7.1536, 0.0, 7.1536], [7.1536, 1.7884, 8.942], [8.942, 0.0, 8.942], [8.942, 1.7884, 7.1536], [7.1536, 3.5768, 0.0], [7.1536, 5.3652, 1.7884], [8.942, 3.5768, 1.7884], [8.942, 5.3652, 0.0], [7.1536, 3.5768, 3.5768], [7.1536, 5.3652, 5.3652], [8.942, 3.5768, 5.3652], [8.942, 5.3652, 3.5768], [7.1536, 3.5768, 7.1536], [7.1536, 5.3652, 8.942], [8.942, 3.5768, 8.942], [8.942, 5.3652, 7.1536], [7.1536, 7.1536, 0.0], [7.1536, 8.942, 1.7884], [8.942, 7.1536, 1.7884], [8.942, 8.942, 0.0], [7.1536, 7.1536, 3.5768], [7.1536, 8.942, 5.3652], [8.942, 7.1536, 5.3652], [8.942, 8.942, 3.5768], [7.1536, 7.1536, 7.1536], [7.1536, 8.942, 8.942], [8.942, 7.1536, 8.942], [8.942, 8.942, 7.1536]]}, "relaxed_by_dft_angstrom": {"symbols": ["Cu", "Cu", "Cu", "Cu", "Cu", "Cu", "Cu", "Cu", "Cu", "Cu", "Cu", "Cu", "Cu", "Cu", "Cu", "Cu", "Cu", "Cu", "Cu", "Cu", "Cu", "Cu", "Cu", "Cu", "Cu", "Cu", "Cu", "Cu", "Cu", "Cu", "Cu", "Cu", "Cu", "Cu", "Cu", "Cu", "Cu", "Cu", "Cu", "Cu", "Cu", "Cu", "Cu", "Cu", "Cu", "Cu", "Cu", "Cu", "Cu", "Cu", "Cu", "Cu", "Cu", "Cu", "Cu", "Cu", "Cu", "Cu", "Cu", "Cu", "Cu", "Cu", "Cu", "Cu", "Cu", "Cu", "Cu", "Cu", "Cu", "Cu", "Cu", "Cu", "Cu", "Cu", "Cu", "Cu", "Cu", "Cu", "Cu", "Cu", "Cu", "Cu", "Cu", "Cu", "Cu", "Cu", "Cu", "Cu", "Cu", "Cu", "Cu", "Cu", "Cu", "Cu", "Cu", "Cu", "Cu", "Cu", "Cu", "Cu", "Cu", "Cu", "Cu", "Cu", "Cu", "Cu", "Cu", "Cu"], "cell": [[10.7304, 0.0, 0.0], [0.0, 10.7304, 0.0], [0.0, 0.0, 10.7304]], "positions": [[-0.0, -0.0, -0.0], [-0.0, 1.7884, 1.7884], [1.7884, -0.0, 1.7884], [1.7884, 1.7884, -0.0], [-0.0, -0.0, 3.5768], [-0.0, 1.7884, 5.3652], [1.7884, -0.0, 5.3652], [1.7884, 1.7884, 3.5768], [-0.0, -0.0, 7.1536], [-0.0, 1.7884, 8.942], [1.7884, -0.0, 8.942], [1.7884, 1.7884, 7.1536], [-0.0, 3.5768, -0.0], [-0.0, 5.3652, 1.7884], [1.7884, 3.5768, 1.7884], [1.7884, 5.3652, -0.0], [-0.0, 3.5768, 3.5768], [-0.0, 5.3652, 5.3652], [1.7884, 3.5768, 5.3652], [1.7884, 5.3652, 3.5768], [-0.0, 3.5768, 7.1536], [-0.0, 5.3652, 8.942], [1.7884, 3.5768, 8.942], [1.7884, 5.3652, 7.1536], [-0.0, 7.1536, -0.0], [-0.0, 8.942, 1.7884], [1.7884, 7.1536, 1.7884], [1.7884, 8.942, -0.0], [-0.0, 7.1536, 3.5768], [-0.0, 8.942, 5.3652], [1.7884, 7.1536, 5.3652], [1.7884, 8.942, 3.5768], [-0.0, 7.1536, 7.1536], [-0.0, 8.942, 8.942], [1.7884, 7.1536, 8.942], [1.7884, 8.942, 7.1536], [3.5768, -0.0, -0.0], [3.5768, 1.7884, 1.7884], [5.3652, -0.0, 1.7884], [5.3652, 1.7884, -0.0], [3.5768, -0.0, 3.5768], [3.5768, 1.7884, 5.3652], [5.3652, -0.0, 5.3652], [5.3652, 1.7884, 3.5768], [3.5768, -0.0, 7.1536], [3.5768, 1.7884, 8.942], [5.3652, -0.0, 8.942], [5.3652, 1.7884, 7.1536], [3.5768, 3.5768, -0.0], [3.5768, 5.3652, 1.7884], [5.3652, 3.5768, 1.7884], [5.3652, 5.3652, -0.0], [3.5768, 3.5768, 3.5768], [3.5768, 5.3652, 5.3652], [5.3652, 3.5768, 5.3652], [5.3652, 5.3652, 3.5768], [3.5768, 3.5768, 7.1536], [3.5768, 5.3652, 8.942], [5.3652, 3.5768, 8.942], [5.3652, 5.3652, 7.1536], [3.5768, 7.1536, -0.0], [3.5768, 8.942, 1.7884], [5.3652, 7.1536, 1.7884], [5.3652, 8.942, -0.0], [3.5768, 7.1536, 3.5768], [3.5768, 8.942, 5.3652], [5.3652, 7.1536, 5.3652], [5.3652, 8.942, 3.5768], [3.5768, 7.1536, 7.1536], [3.5768, 8.942, 8.942], [5.3652, 7.1536, 8.942], [5.3652, 8.942, 7.1536], [7.1536, -0.0, -0.0], [7.1536, 1.7884, 1.7884], [8.942, -0.0, 1.7884], [8.942, 1.7884, -0.0], [7.1536, -0.0, 3.5768], [7.1536, 1.7884, 5.3652], [8.942, -0.0, 5.3652], [8.942, 1.7884, 3.5768], [7.1536, -0.0, 7.1536], [7.1536, 1.7884, 8.942], [8.942, -0.0, 8.942], [8.942, 1.7884, 7.1536], [7.1536, 3.5768, -0.0], [7.1536, 5.3652, 1.7884], [8.942, 3.5768, 1.7884], [8.942, 5.3652, -0.0], [7.1536, 3.5768, 3.5768], [7.1536, 5.3652, 5.3652], [8.942, 3.5768, 5.3652], [8.942, 5.3652, 3.5768], [7.1536, 3.5768, 7.1536], [7.1536, 5.3652, 8.942], [8.942, 3.5768, 8.942], [8.942, 5.3652, 7.1536], [7.1536, 7.1536, -0.0], [7.1536, 8.942, 1.7884], [8.942, 7.1536, 1.7884], [8.942, 8.942, -0.0], [7.1536, 7.1536, 3.5768], [7.1536, 8.942, 5.3652], [8.942, 7.1536, 5.3652], [8.942, 8.942, 3.5768], [7.1536, 7.1536, 7.1536], [7.1536, 8.942, 8.942], [8.942, 7.1536, 8.942], [8.942, 8.942, 7.1536]]}}, {"cell": "grain with one La", "site": "in place of one Cu, 12 neighbours at 2.72 Å and the next at 3.57", "energy_from_the_grain_eV": 0.0, "k_mesh": [6, 6, 6], "energy_eV": -715804.6992654821, "stress_GPa": [[-2.9876, -0.0, -0.0], [-0.0, -2.9876, -0.0], [-0.0, -0.0, -2.9876]], "total_site_moment_bohr_magnetons": 0.0, "start_made_by": "relaxation in the learned potential PET-OMat", "start_angstrom": {"symbols": ["La", "Cu", "Cu", "Cu", "Cu", "Cu", "Cu", "Cu", "Cu", "Cu", "Cu", "Cu", "Cu", "Cu", "Cu", "Cu", "Cu", "Cu", "Cu", "Cu", "Cu", "Cu", "Cu", "Cu", "Cu", "Cu", "Cu", "Cu", "Cu", "Cu", "Cu", "Cu", "Cu", "Cu", "Cu", "Cu", "Cu", "Cu", "Cu", "Cu", "Cu", "Cu", "Cu", "Cu", "Cu", "Cu", "Cu", "Cu", "Cu", "Cu", "Cu", "Cu", "Cu", "Cu", "Cu", "Cu", "Cu", "Cu", "Cu", "Cu", "Cu", "Cu", "Cu", "Cu", "Cu", "Cu", "Cu", "Cu", "Cu", "Cu", "Cu", "Cu", "Cu", "Cu", "Cu", "Cu", "Cu", "Cu", "Cu", "Cu", "Cu", "Cu", "Cu", "Cu", "Cu", "Cu", "Cu", "Cu", "Cu", "Cu", "Cu", "Cu", "Cu", "Cu", "Cu", "Cu", "Cu", "Cu", "Cu", "Cu", "Cu", "Cu", "Cu", "Cu", "Cu", "Cu", "Cu", "Cu"], "cell": [[10.7304, 0.0, 0.0], [0.0, 10.7304, 0.0], [0.0, 0.0, 10.7304]], "positions": [[0.001141, 0.002503, 0.005775], [0.001141, 1.920675, 1.923947], [1.919314, 0.002503, 1.923947], [1.919314, 1.920675, 0.005775], [0.001141, 0.002503, 3.56887], [0.001141, 1.790418, 5.370975], [1.789056, 0.002503, 5.370975], [1.809094, 1.810456, 3.613116], [0.001141, 0.002503, 7.17308], [0.001141, 1.920675, 8.818003], [1.919314, 0.002503, 8.818003], [1.809094, 1.810456, 7.128834], [0.001141, 3.565598, 0.005775], [0.001141, 5.367703, 1.79369], [1.809094, 3.609844, 1.813728], [1.789056, 5.367703, 0.005775], [0.001141, 3.633177, 3.636449], [0.001141, 5.367703, 5.370975], [1.803841, 3.589603, 5.370975], [1.803841, 5.367703, 3.592875], [0.001141, 3.633177, 7.105501], [0.001141, 5.367703, 8.94826], [1.809094, 3.609844, 8.928223], [1.803841, 5.367703, 7.149075], [0.001141, 7.169808, 0.005775], [0.001141, 8.814731, 1.923947], [1.809094, 7.125562, 1.813728], [1.919314, 8.814731, 0.005775], [0.001141, 7.102229, 3.636449], [0.001141, 8.944988, 5.370975], [1.803841, 7.145803, 5.370975], [1.809094, 8.924951, 3.613116], [0.001141, 7.102229, 7.105501], [0.001141, 8.814731, 8.818003], [1.809094, 7.125562, 8.928223], [1.809094, 8.924951, 7.128834], [3.564236, 0.002503, 0.005775], [3.608482, 1.810456, 1.813728], [5.366341, 0.002503, 1.79369], [5.366341, 1.790418, 0.005775], [3.631815, 0.002503, 3.636449], [3.588241, 1.805202, 5.370975], [5.366341, 0.002503, 5.370975], [5.366341, 1.805202, 3.592875], [3.631815, 0.002503, 7.105501], [3.608482, 1.810456, 8.928223], [5.366341, 0.002503, 8.94826], [5.366341, 1.805202, 7.149075], [3.631815, 3.633177, 0.005775], [3.588241, 5.367703, 1.808474], [5.366341, 3.589603, 1.808474], [5.366341, 5.367703, 0.005775], [3.587962, 3.589323, 3.592595], [3.587318, 5.367703, 5.370975], [5.366341, 3.58868, 5.370975], [5.366341, 5.367703, 3.591952], [3.587962, 3.589323, 7.149355], [3.588241, 5.367703, 8.933476], [5.366341, 3.589603, 8.933476], [5.366341, 5.367703, 7.149998], [3.631815, 7.102229, 0.005775], [3.608482, 8.924951, 1.813728], [5.366341, 7.145803, 1.808474], [5.366341, 8.944988, 0.005775], [3.587962, 7.146083, 3.592595], [3.588241, 8.930204, 5.370975], [5.366341, 7.146726, 5.370975], [5.366341, 8.930204, 3.592875], [3.587962, 7.146083, 7.149355], [3.608482, 8.924951, 8.928223], [5.366341, 7.145803, 8.933476], [5.366341, 8.930204, 7.149075], [7.168447, 0.002503, 0.005775], [7.1242, 1.810456, 1.813728], [8.813369, 0.002503, 1.923947], [8.813369, 1.920675, 0.005775], [7.100868, 0.002503, 3.636449], [7.144442, 1.805202, 5.370975], [8.943626, 0.002503, 5.370975], [8.923589, 1.810456, 3.613116], [7.100868, 0.002503, 7.105501], [7.1242, 1.810456, 8.928223], [8.813369, 0.002503, 8.818003], [8.923589, 1.810456, 7.128834], [7.100868, 3.633177, 0.005775], [7.144442, 5.367703, 1.808474], [8.923589, 3.609844, 1.813728], [8.943626, 5.367703, 0.005775], [7.144721, 3.589323, 3.592595], [7.145365, 5.367703, 5.370975], [8.928842, 3.589603, 5.370975], [8.928842, 5.367703, 3.592875], [7.144721, 3.589323, 7.149355], [7.144442, 5.367703, 8.933476], [8.923589, 3.609844, 8.928223], [8.928842, 5.367703, 7.149075], [7.100868, 7.102229, 0.005775], [7.1242, 8.924951, 1.813728], [8.923589, 7.125562, 1.813728], [8.813369, 8.814731, 0.005775], [7.144721, 7.146083, 3.592595], [7.144442, 8.930204, 5.370975], [8.928842, 7.145803, 5.370975], [8.923589, 8.924951, 3.613116], [7.144721, 7.146083, 7.149355], [7.1242, 8.924951, 8.928223], [8.923589, 7.125562, 8.928223], [8.923589, 8.924951, 7.128834]]}, "relaxed_by_dft_angstrom": {"symbols": ["La", "Cu", "Cu", "Cu", "Cu", "Cu", "Cu", "Cu", "Cu", "Cu", "Cu", "Cu", "Cu", "Cu", "Cu", "Cu", "Cu", "Cu", "Cu", "Cu", "Cu", "Cu", "Cu", "Cu", "Cu", "Cu", "Cu", "Cu", "Cu", "Cu", "Cu", "Cu", "Cu", "Cu", "Cu", "Cu", "Cu", "Cu", "Cu", "Cu", "Cu", "Cu", "Cu", "Cu", "Cu", "Cu", "Cu", "Cu", "Cu", "Cu", "Cu", "Cu", "Cu", "Cu", "Cu", "Cu", "Cu", "Cu", "Cu", "Cu", "Cu", "Cu", "Cu", "Cu", "Cu", "Cu", "Cu", "Cu", "Cu", "Cu", "Cu", "Cu", "Cu", "Cu", "Cu", "Cu", "Cu", "Cu", "Cu", "Cu", "Cu", "Cu", "Cu", "Cu", "Cu", "Cu", "Cu", "Cu", "Cu", "Cu", "Cu", "Cu", "Cu", "Cu", "Cu", "Cu", "Cu", "Cu", "Cu", "Cu", "Cu", "Cu", "Cu", "Cu", "Cu", "Cu", "Cu", "Cu"], "cell": [[10.7304, 0.0, 0.0], [0.0, 10.7304, 0.0], [0.0, 0.0, 10.7304]], "positions": [[0.001141, 0.002503, 0.005775], [0.001141, 1.929326, 1.932598], [1.927964, 0.002503, 1.932598], [1.927964, 1.929326, 0.005775], [0.001141, 0.002503, 3.573014], [0.001141, 1.790724, 5.370975], [1.789362, 0.002503, 5.370975], [1.81073, 1.812092, 3.615026], [0.001141, 0.002503, 7.168936], [0.001141, 1.929326, 8.809353], [1.927964, 0.002503, 8.809353], [1.81073, 1.812092, 7.126924], [0.001141, 3.569742, 0.005775], [0.001141, 5.367703, 1.793996], [1.81073, 3.611754, 1.815364], [1.789362, 5.367703, 0.005775], [0.001141, 3.63535, 3.638622], [0.001141, 5.367703, 5.370975], [1.804681, 3.591236, 5.370975], [1.804681, 5.367703, 3.594508], [0.001141, 3.63535, 7.103329], [0.001141, 5.367703, 8.947954], [1.81073, 3.611754, 8.926586], [1.804681, 5.367703, 7.147442], [0.001141, 7.165664, 0.005775], [0.001141, 8.806081, 1.932598], [1.81073, 7.123652, 1.815364], [1.927964, 8.806081, 0.005775], [0.001141, 7.100057, 3.638622], [0.001141, 8.944682, 5.370975], [1.804681, 7.14417, 5.370975], [1.81073, 8.923314, 3.615026], [0.001141, 7.100057, 7.103329], [0.001141, 8.806081, 8.809353], [1.81073, 7.123652, 8.926586], [1.81073, 8.923314, 7.126924], [3.568381, 0.002503, 0.005775], [3.610392, 1.812092, 1.815364], [5.366341, 0.002503, 1.793996], [5.366341, 1.790724, 0.005775], [3.633988, 0.002503, 3.638622], [3.589875, 1.806042, 5.370975], [5.366341, 0.002503, 5.370975], [5.366341, 1.806042, 3.594508], [3.633988, 0.002503, 7.103329], [3.610392, 1.812092, 8.926586], [5.366341, 0.002503, 8.947954], [5.366341, 1.806042, 7.147442], [3.633988, 3.63535, 0.005775], [3.589875, 5.367703, 1.809314], [5.366341, 3.591236, 1.809314], [5.366341, 5.367703, 0.005775], [3.588892, 3.590254, 3.593526], [3.588456, 5.367703, 5.370975], [5.366341, 3.589818, 5.370975], [5.366341, 5.367703, 3.59309], [3.588892, 3.590254, 7.148424], [3.589875, 5.367703, 8.932636], [5.366341, 3.591236, 8.932636], [5.366341, 5.367703, 7.14886], [3.633988, 7.100057, 0.005775], [3.610392, 8.923314, 1.815364], [5.366341, 7.14417, 1.809314], [5.366341, 8.944682, 0.005775], [3.588892, 7.145152, 3.593526], [3.589875, 8.929364, 5.370975], [5.366341, 7.145588, 5.370975], [5.366341, 8.929364, 3.594508], [3.588892, 7.145152, 7.148424], [3.610392, 8.923314, 8.926586], [5.366341, 7.14417, 8.932636], [5.366341, 8.929364, 7.147442], [7.164302, 0.002503, 0.005775], [7.12229, 1.812092, 1.815364], [8.804719, 0.002503, 1.932598], [8.804719, 1.929326, 0.005775], [7.098695, 0.002503, 3.638622], [7.142808, 1.806042, 5.370975], [8.943321, 0.002503, 5.370975], [8.921952, 1.812092, 3.615026], [7.098695, 0.002503, 7.103329], [7.12229, 1.812092, 8.926586], [8.804719, 0.002503, 8.809353], [8.921952, 1.812092, 7.126924], [7.098695, 3.63535, 0.005775], [7.142808, 5.367703, 1.809314], [8.921952, 3.611754, 1.815364], [8.943321, 5.367703, 0.005775], [7.14379, 3.590254, 3.593526], [7.144226, 5.367703, 5.370975], [8.928002, 3.591236, 5.370975], [8.928002, 5.367703, 3.594508], [7.14379, 3.590254, 7.148424], [7.142808, 5.367703, 8.932636], [8.921952, 3.611754, 8.926586], [8.928002, 5.367703, 7.147442], [7.098695, 7.100057, 0.005775], [7.12229, 8.923314, 1.815364], [8.921952, 7.123652, 1.815364], [8.804719, 8.806081, 0.005775], [7.14379, 7.145152, 3.593526], [7.142808, 8.929364, 5.370975], [8.928002, 7.14417, 5.370975], [8.921952, 8.923314, 3.615026], [7.14379, 7.145152, 7.148424], [7.12229, 8.923314, 8.926586], [8.921952, 7.123652, 8.926586], [8.921952, 8.923314, 7.126924]]}}, {"cell": "clean Σ5(210) tilt boundary", "dft_version": "0.2.0", "k_mesh": [5, 4, 2], "energy_eV": -583541.2245810655, "stress_GPa": [[1.6863, 0.0022, -0.0422], [0.0022, 2.2322, -0.0148], [-0.0422, -0.0148, 0.4077]], "total_site_moment_bohr_magnetons": 0.0, "start_made_by": "relaxation in the learned potential PET-OMat", "start_angstrom": {"symbols": ["Cu", "Cu", "Cu", "Cu", "Cu", "Cu", "Cu", "Cu", "Cu", "Cu", "Cu", "Cu", "Cu", "Cu", "Cu", "Cu", "Cu", "Cu", "Cu", "Cu", "Cu", "Cu", "Cu", "Cu", "Cu", "Cu", "Cu", "Cu", "Cu", "Cu", "Cu", "Cu", "Cu", "Cu", "Cu", "Cu", "Cu", "Cu", "Cu", "Cu", "Cu", "Cu", "Cu", "Cu", "Cu", "Cu", "Cu", "Cu", "Cu", "Cu", "Cu", "Cu", "Cu", "Cu", "Cu", "Cu", "Cu", "Cu", "Cu", "Cu", "Cu", "Cu", "Cu", "Cu", "Cu", "Cu", "Cu", "Cu", "Cu", "Cu", "Cu", "Cu", "Cu", "Cu", "Cu", "Cu", "Cu", "Cu", "Cu", "Cu", "Cu", "Cu", "Cu", "Cu", "Cu", "Cu", "Cu", "Cu"], "cell": [[7.1536, 0.0, 0.0], [0.0, 7.997968, -0.0], [1.758593, 0.866447, 18.300013]], "positions": [[3.562939, 0.94351, 14.136372], [5.345896, 2.512504, 15.267033], [3.558247, 4.099285, 15.811182], [3.557075, 1.659672, 16.693875], [5.344671, 3.305756, 17.542357], [7.162472, 0.019972, 0.011272], [1.796867, 1.599619, 0.7802], [3.584463, 3.245703, 1.628682], [3.583291, 0.806091, 2.511375], [1.795642, 2.392871, 3.055524], [1.790199, 7.960849, 4.186185], [5.35631, 2.478692, 12.999108], [3.5673, 4.066663, 12.468196], [3.568505, 1.630725, 11.571535], [5.35801, 3.269943, 10.727348], [1.781552, 0.850951, 9.980081], [3.570769, 2.452688, 9.161279], [5.359986, 4.054424, 8.342476], [1.783528, 1.635432, 7.595209], [3.573033, 3.27465, 6.751022], [3.574239, 0.838712, 5.854361], [1.785228, 2.426683, 5.32345], [5.351339, 4.942494, 14.136372], [7.134296, 6.511488, 15.267033], [5.346647, 8.098268, 15.811182], [5.345475, 5.658656, 16.693875], [7.133071, 7.30474, 17.542357], [1.797272, 4.018956, 0.011272], [3.585267, 5.598603, 0.7802], [5.372863, 7.244687, 1.628682], [5.371691, 4.805074, 2.511375], [3.584042, 6.391855, 3.055524], [3.578599, 3.961865, 4.186185], [7.14471, 6.477676, 12.999108], [5.3557, 8.065647, 12.468196], [5.356905, 5.629709, 11.571535], [7.14641, 7.268927, 10.727348], [3.569952, 4.849935, 9.980081], [5.359169, 6.451671, 9.161279], [7.148386, 8.053408, 8.342476], [3.571928, 5.634416, 7.595209], [5.361433, 7.273634, 6.751022], [5.362639, 4.837696, 5.854361], [3.573628, 6.425667, 5.32345], [7.139739, 0.94351, 14.136372], [1.769096, 2.512504, 15.267033], [7.135047, 4.099285, 15.811182], [7.133875, 1.659672, 16.693875], [1.767871, 3.305756, 17.542357], [3.585672, 0.019972, 0.011272], [5.373667, 1.599619, 0.7802], [7.161263, 3.245703, 1.628682], [7.160091, 0.806091, 2.511375], [5.372442, 2.392871, 3.055524], [5.366999, 7.960849, 4.186185], [1.77951, 2.478692, 12.999108], [7.1441, 4.066663, 12.468196], [7.145305, 1.630725, 11.571535], [1.78121, 3.269943, 10.727348], [5.358352, 0.850951, 9.980081], [7.147569, 2.452688, 9.161279], [1.783186, 4.054424, 8.342476], [5.360328, 1.635432, 7.595209], [7.149833, 3.27465, 6.751022], [7.151039, 0.838712, 5.854361], [5.362028, 2.426683, 5.32345], [1.774539, 4.942494, 14.136372], [3.557496, 6.511488, 15.267033], [1.769847, 8.098268, 15.811182], [1.768675, 5.658656, 16.693875], [3.556271, 7.30474, 17.542357], [5.374072, 4.018956, 0.011272], [7.162067, 5.598603, 0.7802], [1.796063, 7.244687, 1.628682], [1.794891, 4.805074, 2.511375], [7.160842, 6.391855, 3.055524], [7.155399, 3.961865, 4.186185], [3.56791, 6.477676, 12.999108], [1.7789, 8.065647, 12.468196], [1.780105, 5.629709, 11.571535], [3.56961, 7.268927, 10.727348], [7.146752, 4.849935, 9.980081], [1.782369, 6.451671, 9.161279], [3.571586, 8.053408, 8.342476], [7.148728, 5.634416, 7.595209], [1.784633, 7.273634, 6.751022], [1.785839, 4.837696, 5.854361], [7.150428, 6.425667, 5.32345]]}, "relaxed_by_dft_angstrom": {"symbols": ["Cu", "Cu", "Cu", "Cu", "Cu", "Cu", "Cu", "Cu", "Cu", "Cu", "Cu", "Cu", "Cu", "Cu", "Cu", "Cu", "Cu", "Cu", "Cu", "Cu", "Cu", "Cu", "Cu", "Cu", "Cu", "Cu", "Cu", "Cu", "Cu", "Cu", "Cu", "Cu", "Cu", "Cu", "Cu", "Cu", "Cu", "Cu", "Cu", "Cu", "Cu", "Cu", "Cu", "Cu", "Cu", "Cu", "Cu", "Cu", "Cu", "Cu", "Cu", "Cu", "Cu", "Cu", "Cu", "Cu", "Cu", "Cu", "Cu", "Cu", "Cu", "Cu", "Cu", "Cu", "Cu", "Cu", "Cu", "Cu", "Cu", "Cu", "Cu", "Cu", "Cu", "Cu", "Cu", "Cu", "Cu", "Cu", "Cu", "Cu", "Cu", "Cu", "Cu", "Cu", "Cu", "Cu", "Cu", "Cu"], "cell": [[7.1536, 0.0, 0.0], [0.0, 7.997968, 0.0], [1.758593, 0.866447, 18.300013]], "positions": [[3.562939, 0.94351, 14.136372], [5.345896, 2.512504, 15.267033], [3.558247, 4.099284, 15.811182], [3.557075, 1.659672, 16.693875], [5.344671, 3.305756, 17.542357], [7.162473, 0.019972, 0.011272], [1.796867, 1.599619, 0.7802], [3.584463, 3.245703, 1.628682], [3.583291, 0.806091, 2.511375], [1.795642, 2.392871, 3.055524], [1.790199, 7.960849, 4.186185], [5.35631, 2.478692, 12.999108], [3.5673, 4.066663, 12.468196], [3.568505, 1.630725, 11.571535], [5.35801, 3.269943, 10.727348], [1.781552, 0.850951, 9.980081], [3.570769, 2.452687, 9.161279], [5.359986, 4.054424, 8.342476], [1.783528, 1.635432, 7.595209], [3.573033, 3.27465, 6.751022], [3.574239, 0.838712, 5.854361], [1.785228, 2.426683, 5.32345], [5.351339, 4.942494, 14.136372], [7.134296, 6.511488, 15.267033], [5.346647, 8.098268, 15.811182], [5.345475, 5.658656, 16.693875], [7.133071, 7.30474, 17.542357], [1.797273, 4.018956, 0.011272], [3.585267, 5.598603, 0.7802], [5.372863, 7.244687, 1.628682], [5.371691, 4.805075, 2.511375], [3.584042, 6.391855, 3.055524], [3.578599, 3.961865, 4.186185], [7.14471, 6.477676, 12.999108], [5.3557, 8.065647, 12.468196], [5.356905, 5.629709, 11.571535], [7.14641, 7.268927, 10.727348], [3.569952, 4.849935, 9.980081], [5.359169, 6.451672, 9.161279], [7.148386, 8.053408, 8.342476], [3.571928, 5.634416, 7.595209], [5.361433, 7.273634, 6.751022], [5.362639, 4.837696, 5.854361], [3.573628, 6.425667, 5.32345], [7.139739, 0.94351, 14.136372], [1.769096, 2.512504, 15.267033], [7.135047, 4.099284, 15.811182], [7.133875, 1.659672, 16.693875], [1.767871, 3.305756, 17.542357], [3.585673, 0.019972, 0.011272], [5.373667, 1.599619, 0.7802], [7.161263, 3.245703, 1.628682], [7.160091, 0.806091, 2.511375], [5.372442, 2.392871, 3.055524], [5.366999, 7.960849, 4.186185], [1.77951, 2.478692, 12.999108], [7.1441, 4.066663, 12.468196], [7.145305, 1.630725, 11.571535], [1.78121, 3.269943, 10.727348], [5.358352, 0.850951, 9.980081], [7.147569, 2.452687, 9.161279], [1.783186, 4.054424, 8.342476], [5.360328, 1.635432, 7.595209], [7.149833, 3.27465, 6.751022], [7.151039, 0.838712, 5.854361], [5.362028, 2.426683, 5.32345], [1.774539, 4.942494, 14.136372], [3.557496, 6.511488, 15.267033], [1.769847, 8.098268, 15.811182], [1.768675, 5.658656, 16.693875], [3.556271, 7.30474, 17.542357], [5.374073, 4.018956, 0.011272], [7.162067, 5.598603, 0.7802], [1.796063, 7.244687, 1.628682], [1.794891, 4.805075, 2.511375], [7.160842, 6.391855, 3.055524], [7.155399, 3.961865, 4.186185], [3.56791, 6.477676, 12.999108], [1.7789, 8.065647, 12.468196], [1.780105, 5.629709, 11.571535], [3.56961, 7.268927, 10.727348], [7.146752, 4.849935, 9.980081], [1.782369, 6.451672, 9.161279], [3.571586, 8.053408, 8.342476], [7.148728, 5.634416, 7.595209], [1.784633, 7.273634, 6.751022], [1.785839, 4.837696, 5.854361], [7.150428, 6.425667, 5.32345]]}}, {"cell": "Σ5(210) tilt boundary with one La", "site": "in place of one Cu, with the grains slid, 16 neighbours at 2.77–3.48 Å and the next at 3.71", "energy_from_the_grain_eV": -2.425, "k_mesh": [5, 4, 2], "energy_eV": -583175.0462458102, "stress_GPa": [[-2.0057, -0.0335, -0.1173], [-0.0335, -0.9662, -0.2955], [-0.1173, -0.2955, -2.4216]], "total_site_moment_bohr_magnetons": 0.0, "start_made_by": "relaxation in the learned potential PET-OMat", "start_angstrom": {"symbols": ["Cu", "Cu", "Cu", "Cu", "Cu", "Cu", "Cu", "Cu", "Cu", "Cu", "Cu", "Cu", "Cu", "Cu", "Cu", "Cu", "Cu", "Cu", "Cu", "Cu", "Cu", "Cu", "Cu", "La", "Cu", "Cu", "Cu", "Cu", "Cu", "Cu", "Cu", "Cu", "Cu", "Cu", "Cu", "Cu", "Cu", "Cu", "Cu", "Cu", "Cu", "Cu", "Cu", "Cu", "Cu", "Cu", "Cu", "Cu", "Cu", "Cu", "Cu", "Cu", "Cu", "Cu", "Cu", "Cu", "Cu", "Cu", "Cu", "Cu", "Cu", "Cu", "Cu", "Cu", "Cu", "Cu", "Cu", "Cu", "Cu", "Cu", "Cu", "Cu", "Cu", "Cu", "Cu", "Cu", "Cu", "Cu", "Cu", "Cu", "Cu", "Cu", "Cu", "Cu", "Cu", "Cu", "Cu", "Cu"], "cell": [[7.1536, 0.0, 0.0], [0.0, 7.997968, 0.0], [1.758593, 0.866447, 18.300013]], "positions": [[3.551853, 0.975982, 14.03836], [4.914825, 2.882925, 15.110748], [3.55289, 4.692051, 16.041851], [3.553378, 2.333394, 17.043651], [5.349566, 3.898516, 17.511029], [7.171774, 0.605012, 0.294415], [1.841517, 2.145673, 1.002883], [3.656686, 3.790769, 1.683872], [3.382124, 1.207492, 3.283199], [1.832326, 3.109454, 3.110622], [1.792829, 7.54347, 4.34416], [5.470657, 1.977103, 12.929807], [3.56715, 3.602516, 12.895653], [3.565216, 1.168987, 11.523313], [5.271208, 2.744508, 10.607794], [1.801152, 0.35515, 9.864023], [3.565671, 1.94625, 9.030392], [5.350078, 3.566429, 8.258216], [1.770463, 1.167044, 7.488273], [3.553024, 2.809633, 6.654546], [3.554839, 0.405175, 5.886972], [1.774586, 1.954584, 5.141759], [5.293828, 5.19119, 14.336681], [7.158902, 7.925525, 14.503161], [5.074206, 8.701956, 16.153182], [5.37653, 6.303187, 16.751279], [7.145264, 7.963277, 17.600643], [1.798463, 4.531749, 0.179304], [3.671229, 6.140567, 0.818289], [5.314184, 8.049268, 1.833966], [5.442345, 5.119037, 2.902559], [3.660335, 6.758722, 3.032534], [3.755658, 3.727185, 4.267702], [7.136655, 5.677717, 12.881441], [5.354359, 7.526403, 12.244578], [5.22767, 5.070308, 11.539559], [7.141014, 6.702509, 10.674096], [3.564958, 4.344125, 9.872513], [5.356303, 5.945551, 9.082923], [7.152349, 7.565708, 8.308833], [3.554352, 5.165372, 7.500874], [5.378971, 6.807109, 6.723289], [5.374527, 4.420838, 5.928896], [3.612722, 5.984925, 5.21366], [7.133149, 3.273535, 14.236174], [2.19187, 2.87105, 15.112808], [7.134595, 4.812786, 15.984896], [7.123331, 2.271204, 16.553127], [1.757739, 3.878953, 17.509993], [3.591492, 0.602212, 0.188896], [5.362862, 2.188658, 0.598968], [7.114774, 3.697781, 1.670496], [7.394223, 1.282651, 3.168256], [5.354304, 2.516731, 2.88539], [5.348147, 7.728117, 4.365475], [1.655006, 1.99021, 12.918618], [7.138737, 3.470857, 11.942369], [7.140297, 1.070377, 11.393166], [1.857293, 2.750486, 10.5981], [5.334186, 0.352243, 9.859097], [7.148056, 1.978088, 9.059101], [1.789795, 3.577929, 8.229062], [5.370502, 1.17632, 7.488491], [7.166655, 2.806924, 6.67153], [7.162733, 0.391117, 5.868403], [5.360159, 2.005089, 5.183255], [1.825752, 5.177634, 14.329999], [3.537628, 6.957038, 15.268409], [2.016975, 8.716967, 16.212132], [1.736149, 6.294358, 16.764941], [3.553774, 7.778237, 17.772235], [5.378624, 4.597073, 0.074745], [7.084598, 6.107601, 0.842319], [1.846003, 7.787133, 1.776981], [1.733307, 5.391999, 2.621571], [7.074272, 6.918945, 2.991975], [7.016828, 3.65966, 4.271777], [3.561997, 6.16309, 13.016708], [1.778959, 7.529773, 12.237013], [1.899958, 5.069347, 11.545547], [3.570541, 6.749056, 10.624843], [7.148258, 4.379676, 9.788934], [1.783823, 5.951636, 9.095543], [3.565474, 7.558421, 8.2646], [7.172459, 5.179974, 7.464386], [1.769734, 6.767093, 6.702513], [1.787975, 4.394235, 5.727867], [7.11045, 5.967207, 5.125648]]}, "relaxed_by_dft_angstrom": {"symbols": ["Cu", "Cu", "Cu", "Cu", "Cu", "Cu", "Cu", "Cu", "Cu", "Cu", "Cu", "Cu", "Cu", "Cu", "Cu", "Cu", "Cu", "Cu", "Cu", "Cu", "Cu", "Cu", "Cu", "La", "Cu", "Cu", "Cu", "Cu", "Cu", "Cu", "Cu", "Cu", "Cu", "Cu", "Cu", "Cu", "Cu", "Cu", "Cu", "Cu", "Cu", "Cu", "Cu", "Cu", "Cu", "Cu", "Cu", "Cu", "Cu", "Cu", "Cu", "Cu", "Cu", "Cu", "Cu", "Cu", "Cu", "Cu", "Cu", "Cu", "Cu", "Cu", "Cu", "Cu", "Cu", "Cu", "Cu", "Cu", "Cu", "Cu", "Cu", "Cu", "Cu", "Cu", "Cu", "Cu", "Cu", "Cu", "Cu", "Cu", "Cu", "Cu", "Cu", "Cu", "Cu", "Cu", "Cu", "Cu"], "cell": [[7.1536, 0.0, 0.0], [0.0, 7.997968, 0.0], [1.758593, 0.866447, 18.300013]], "positions": [[3.558404, 0.988016, 14.056464], [4.942027, 2.86896, 15.113721], [3.55439, 4.675917, 16.028625], [3.552306, 2.331447, 17.034137], [5.345521, 3.891623, 17.517032], [7.172963, 0.604625, 0.289739], [1.834032, 2.151371, 0.995685], [3.6562, 3.795913, 1.679853], [3.393453, 1.214673, 3.300347], [1.832997, 3.116047, 3.104302], [1.794951, 7.55074, 4.342033], [5.466369, 1.977752, 12.913775], [3.563897, 3.597751, 12.908016], [3.564435, 1.157706, 11.521674], [5.267289, 2.742997, 10.603934], [1.800692, 0.352056, 9.858098], [3.566321, 1.943536, 9.028223], [5.348491, 3.5662, 8.253702], [1.768182, 1.171844, 7.489268], [3.556078, 2.808816, 6.653274], [3.551255, 0.409615, 5.889337], [1.775722, 1.967005, 5.140204], [5.287948, 5.186036, 14.337572], [7.139656, 7.928782, 14.503798], [5.072052, 8.694677, 16.185851], [5.376735, 6.289588, 16.756912], [7.144428, 7.961712, 17.617026], [1.796612, 4.532356, 0.163914], [3.672266, 6.139514, 0.822064], [5.316337, 8.048602, 1.838605], [5.441042, 5.12762, 2.905297], [3.660625, 6.75961, 3.036432], [3.749379, 3.731725, 4.274938], [7.135976, 5.664114, 12.874251], [5.353416, 7.522803, 12.217746], [5.222928, 5.066039, 11.540784], [7.140644, 6.697046, 10.668969], [3.565376, 4.340609, 9.869925], [5.354643, 5.943493, 9.081276], [7.154112, 7.562604, 8.301786], [3.554118, 5.165609, 7.50091], [5.379461, 6.808365, 6.723593], [5.374978, 4.425502, 5.925645], [3.611871, 5.989631, 5.217566], [7.132843, 3.294332, 14.214615], [2.168647, 2.86802, 15.116421], [7.137782, 4.78773, 15.991596], [7.128652, 2.276572, 16.564619], [1.765225, 3.877361, 17.518452], [3.587647, 0.608398, 0.199659], [5.365496, 2.189589, 0.609149], [7.112381, 3.704338, 1.67058], [7.380973, 1.288922, 3.185377], [5.350757, 2.532044, 2.888083], [5.348289, 7.726867, 4.372739], [1.658893, 1.98359, 12.91123], [7.140492, 3.464856, 11.929887], [7.14126, 1.069253, 11.37619], [1.863462, 2.748696, 10.598903], [5.335497, 0.349422, 9.851446], [7.147582, 1.980653, 9.057858], [1.791004, 3.576764, 8.229347], [5.373049, 1.176957, 7.487239], [7.163836, 2.808178, 6.669432], [7.167145, 0.395945, 5.86556], [5.360068, 2.007155, 5.180287], [1.832383, 5.181294, 14.329638], [3.546894, 6.95519, 15.281755], [2.020727, 8.708217, 16.220962], [1.737636, 6.28641, 16.765912], [3.549661, 7.777472, 17.78648], [5.378934, 4.595249, 0.069777], [7.07736, 6.106491, 0.84707], [1.845914, 7.801557, 1.784665], [1.740112, 5.397388, 2.579737], [7.077693, 6.917985, 2.99689], [7.021138, 3.664696, 4.27335], [3.56518, 6.179286, 13.022043], [1.776806, 7.522631, 12.220888], [1.905282, 5.068594, 11.545802], [3.569946, 6.743623, 10.620319], [7.147792, 4.378029, 9.786245], [1.78425, 5.949214, 9.095647], [3.563762, 7.555137, 8.260213], [7.171903, 5.179254, 7.464227], [1.76895, 6.769355, 6.701097], [1.786906, 4.398008, 5.743112], [7.111292, 5.972447, 5.131055]]}}, {"cell": "Σ5(210) tilt boundary with one La", "site": "in place of one Cu, 1.3 Å from site 1, with like sites only 2.27 Å apart, 11 neighbours at 2.74–3.14 Å and the next at 3.33", "energy_from_the_grain_eV": -2.381, "k_mesh": [5, 4, 2], "energy_eV": -583174.9045877022, "stress_GPa": [[-1.55, -0.3898, -0.9337], [-0.3898, -1.4014, -0.3542], [-0.9337, -0.3542, -3.2659]], "total_site_moment_bohr_magnetons": 0.0, "start_made_by": "relaxation in the learned potential PET-OMat", "start_angstrom": {"symbols": ["Cu", "Cu", "Cu", "Cu", "Cu", "Cu", "Cu", "Cu", "Cu", "Cu", "Cu", "Cu", "Cu", "Cu", "Cu", "Cu", "Cu", "Cu", "Cu", "Cu", "Cu", "Cu", "Cu", "Cu", "Cu", "Cu", "Cu", "Cu", "Cu", "Cu", "Cu", "Cu", "Cu", "Cu", "Cu", "Cu", "Cu", "Cu", "Cu", "Cu", "Cu", "Cu", "Cu", "Cu", "Cu", "Cu", "Cu", "Cu", "Cu", "Cu", "Cu", "Cu", "Cu", "Cu", "Cu", "Cu", "Cu", "Cu", "Cu", "Cu", "Cu", "Cu", "Cu", "Cu", "Cu", "Cu", "Cu", "Cu", "Cu", "Cu", "Cu", "Cu", "Cu", "La", "Cu", "Cu", "Cu", "Cu", "Cu", "Cu", "Cu", "Cu", "Cu", "Cu", "Cu", "Cu", "Cu", "Cu"], "cell": [[7.1536, 0.0, 0.0], [0.0, 7.997968, 0.0], [1.758593, 0.866447, 18.300013]], "positions": [[3.566603, 0.894329, 14.073061], [5.294875, 2.237588, 15.175875], [3.524158, 3.836266, 15.637114], [3.526337, 1.381217, 16.61226], [5.306439, 3.027172, 17.372136], [7.073703, -0.253506, -0.248051], [1.783784, 1.382007, 0.658848], [3.571405, 2.997645, 1.302797], [3.61969, 0.480139, 2.346718], [2.191454, 2.248898, 3.019583], [2.114377, 8.320055, 4.554322], [5.416873, 2.596143, 12.961499], [3.615034, 4.176874, 12.41758], [3.623304, 1.759916, 11.572832], [5.433938, 3.418051, 10.723456], [1.859651, 1.002941, 10.006879], [3.652876, 2.627337, 9.185767], [5.45341, 4.242046, 8.383278], [1.875965, 1.843483, 7.647272], [3.657944, 3.50145, 6.787175], [3.72073, 1.109465, 6.122106], [1.879981, 2.68091, 5.317688], [5.340784, 4.89819, 14.064741], [7.070778, 6.230253, 15.226298], [5.318426, 7.841678, 15.705115], [5.295709, 5.389175, 16.626534], [7.059763, 7.032518, 17.448762], [1.7193, 3.759515, -0.151662], [3.444731, 5.366351, 0.674011], [5.24297, 6.891034, 1.479624], [5.320105, 4.489863, 2.139734], [3.360609, 6.179578, 2.963301], [3.660334, 4.105427, 4.216899], [7.202772, 6.596344, 13.00505], [5.401069, 8.175843, 12.442366], [5.422413, 5.755205, 11.576938], [7.215039, 7.407398, 10.757551], [3.644751, 5.007268, 9.990022], [5.445937, 6.609527, 9.197268], [7.234439, 8.221528, 8.42543], [3.660185, 5.833258, 7.624078], [5.455133, 7.437664, 6.82086], [5.487181, 5.035286, 6.018416], [3.667373, 6.617589, 5.300846], [7.136241, 0.928552, 14.06548], [1.74547, 2.226663, 15.238386], [7.110333, 3.816071, 15.596424], [7.058268, 1.410244, 16.60018], [1.732853, 3.032615, 17.473937], [3.501392, -0.23765, -0.071843], [5.384617, 1.300251, 0.742344], [7.154265, 2.87096, 1.631796], [7.211192, 1.796767, 3.86503], [5.043914, 2.295164, 3.019599], [5.309558, 8.304521, 4.396671], [1.841826, 2.60441, 13.007044], [7.196368, 4.183437, 12.441827], [7.220007, 1.761669, 11.574077], [1.853147, 3.41443, 10.734752], [5.436365, 1.009716, 10.015913], [7.240855, 2.62322, 9.194575], [1.8711, 4.247664, 8.365309], [5.474622, 1.852997, 7.659944], [7.257009, 3.473929, 6.796221], [7.24798, 1.01911, 6.09285], [5.450803, 2.681852, 5.322186], [1.794221, 4.943225, 14.05491], [3.550979, 6.265118, 15.241073], [1.720741, 7.809225, 15.578382], [1.730741, 5.380194, 16.558021], [3.467785, 7.068175, 17.495946], [5.34774, 3.695128, -0.210919], [7.081003, 5.24106, 0.635974], [0.729442, 7.316493, 2.423025], [1.750618, 4.494349, 2.292456], [5.567291, 6.005783, 3.852008], [7.25393, 4.261171, 4.175905], [3.625848, 6.582144, 13.003901], [1.827088, 8.178527, 12.447299], [1.841144, 5.759038, 11.577626], [3.644358, 7.404368, 10.757569], [7.227083, 5.007526, 9.993098], [1.866455, 6.612209, 9.212825], [3.670652, 8.227656, 8.43043], [7.259563, 5.838661, 7.617128], [1.907596, 7.436778, 6.85964], [1.875058, 5.059662, 5.874046], [7.322255, 6.699723, 5.286256]]}, "relaxed_by_dft_angstrom": {"symbols": ["Cu", "Cu", "Cu", "Cu", "Cu", "Cu", "Cu", "Cu", "Cu", "Cu", "Cu", "Cu", "Cu", "Cu", "Cu", "Cu", "Cu", "Cu", "Cu", "Cu", "Cu", "Cu", "Cu", "Cu", "Cu", "Cu", "Cu", "Cu", "Cu", "Cu", "Cu", "Cu", "Cu", "Cu", "Cu", "Cu", "Cu", "Cu", "Cu", "Cu", "Cu", "Cu", "Cu", "Cu", "Cu", "Cu", "Cu", "Cu", "Cu", "Cu", "Cu", "Cu", "Cu", "Cu", "Cu", "Cu", "Cu", "Cu", "Cu", "Cu", "Cu", "Cu", "Cu", "Cu", "Cu", "Cu", "Cu", "Cu", "Cu", "Cu", "Cu", "Cu", "Cu", "La", "Cu", "Cu", "Cu", "Cu", "Cu", "Cu", "Cu", "Cu", "Cu", "Cu", "Cu", "Cu", "Cu", "Cu"], "cell": [[7.1536, 0.0, 0.0], [0.0, 7.997968, 0.0], [1.758593, 0.866447, 18.300013]], "positions": [[3.569772, 0.887437, 14.068869], [5.293926, 2.241198, 15.171613], [3.518423, 3.833305, 15.644667], [3.525898, 1.385927, 16.612624], [5.307331, 3.028948, 17.37094], [7.066562, -0.25641, -0.261584], [1.788546, 1.38986, 0.656842], [3.5692, 2.998546, 1.305007], [3.624577, 0.501152, 2.343089], [2.18733, 2.267957, 3.02763], [2.106868, 8.334355, 4.568282], [5.424632, 2.586373, 12.96027], [3.618252, 4.166679, 12.413103], [3.625272, 1.755168, 11.578395], [5.432617, 3.412295, 10.726555], [1.861458, 0.999703, 10.006853], [3.65327, 2.623648, 9.191427], [5.454317, 4.240495, 8.389683], [1.874372, 1.842333, 7.650779], [3.659472, 3.501532, 6.796063], [3.721599, 1.106899, 6.127465], [1.886909, 2.681865, 5.329585], [5.343132, 4.882589, 14.061286], [7.065777, 6.228553, 15.214643], [5.315498, 7.83977, 15.713015], [5.296088, 5.381935, 16.619968], [7.057408, 7.028685, 17.43674], [1.714584, 3.75747, -0.158371], [3.445369, 5.359938, 0.662407], [5.233909, 6.894172, 1.46136], [5.317673, 4.505916, 2.133936], [3.376796, 6.189778, 2.945209], [3.645889, 4.121587, 4.219174], [7.208948, 6.586781, 12.999722], [5.403574, 8.16668, 12.437332], [5.42427, 5.751729, 11.579416], [7.215698, 7.401376, 10.755367], [3.64646, 5.006406, 9.994368], [5.445346, 6.607855, 9.196007], [7.231377, 8.223321, 8.426933], [3.658256, 5.833906, 7.626768], [5.451912, 7.435102, 6.815071], [5.48654, 5.034356, 6.029273], [3.655177, 6.616783, 5.295931], [7.137111, 0.913598, 14.063766], [1.745912, 2.218396, 15.230141], [7.118095, 3.812894, 15.608213], [7.053282, 1.408876, 16.594125], [1.733996, 3.030099, 17.466956], [3.499588, -0.235623, -0.069476], [5.377759, 1.308272, 0.729333], [7.153924, 2.882149, 1.626454], [7.208661, 1.825229, 3.885628], [5.052774, 2.308837, 3.015877], [5.301869, 8.308934, 4.392826], [1.841068, 2.597394, 13.003919], [7.200367, 4.176838, 12.432213], [7.223107, 1.755869, 11.574611], [1.855529, 3.408974, 10.732103], [5.4375, 1.007899, 10.020976], [7.239796, 2.622411, 9.19826], [1.869305, 4.245689, 8.367716], [5.472278, 1.853087, 7.664492], [7.255426, 3.470432, 6.798459], [7.239979, 1.019614, 6.094579], [5.441259, 2.685591, 5.325755], [1.798134, 4.938731, 14.04904], [3.55746, 6.263307, 15.231422], [1.722005, 7.801634, 15.589927], [1.731879, 5.384393, 16.548514], [3.472385, 7.066962, 17.485638], [5.350539, 3.697953, -0.211373], [7.079881, 5.241727, 0.622619], [0.709477, 7.337379, 2.427004], [1.755292, 4.504416, 2.278651], [5.563889, 5.995559, 3.8693], [7.281779, 4.279637, 4.194775], [3.627022, 6.573062, 13.000674], [1.831025, 8.17253, 12.43887], [1.84511, 5.753777, 11.576154], [3.64643, 7.400457, 10.755079], [7.226274, 5.003668, 9.999814], [1.865998, 6.609028, 9.215619], [3.673875, 8.226284, 8.43051], [7.258263, 5.838446, 7.627312], [1.90787, 7.441782, 6.867396], [1.873998, 5.05865, 5.902665], [7.324652, 6.694927, 5.301427]]}}, {"cell": "Σ5(210) tilt boundary with one La", "site": "in place of one Cu, 0.6 Å from site 2, 15 neighbours at 2.71–3.16 Å and the next at 3.61", "energy_from_the_grain_eV": -2.055, "k_mesh": [5, 4, 2], "energy_eV": -583174.6944522086, "stress_GPa": [[-1.2257, 0.0044, -0.0905], [0.0044, -1.3067, -0.5002], [-0.0905, -0.5002, -2.2331]], "total_site_moment_bohr_magnetons": 0.0, "start_made_by": "relaxation in the learned potential PET-OMat", "start_angstrom": {"symbols": ["Cu", "Cu", "Cu", "Cu", "Cu", "Cu", "Cu", "Cu", "Cu", "Cu", "Cu", "Cu", "Cu", "Cu", "Cu", "Cu", "Cu", "Cu", "Cu", "Cu", "Cu", "Cu", "Cu", "Cu", "Cu", "Cu", "Cu", "Cu", "Cu", "Cu", "Cu", "Cu", "Cu", "Cu", "Cu", "Cu", "Cu", "Cu", "Cu", "Cu", "Cu", "Cu", "Cu", "Cu", "Cu", "Cu", "Cu", "Cu", "Cu", "Cu", "Cu", "Cu", "Cu", "Cu", "Cu", "Cu", "Cu", "Cu", "Cu", "Cu", "Cu", "Cu", "Cu", "Cu", "Cu", "Cu", "Cu", "Cu", "Cu", "Cu", "Cu", "Cu", "Cu", "Cu", "Cu", "Cu", "Cu", "Cu", "Cu", "Cu", "Cu", "Cu", "Cu", "Cu", "Cu", "Cu", "La", "Cu"], "cell": [[7.1536, 0.0, 0.0], [0.0, 7.997968, 0.0], [1.758593, 0.866447, 18.300013]], "positions": [[3.568003, 0.94895, 14.136092], [5.348775, 2.343401, 15.266234], [3.556567, 3.928436, 15.73795], [3.55783, 1.48254, 16.669512], [5.341427, 3.129976, 17.499101], [7.17227, -0.161695, -0.023336], [1.795743, 1.410168, 0.741261], [3.579006, 3.050884, 1.529187], [3.539639, 0.619329, 2.427516], [1.794925, 2.244463, 3.019443], [1.790627, 7.949961, 4.210981], [5.356354, 2.611855, 13.023901], [3.562715, 4.194456, 12.48578], [3.57067, 1.772848, 11.616341], [5.358056, 3.431049, 10.762698], [1.782032, 1.024071, 10.057381], [3.571099, 2.641439, 9.228704], [5.360543, 4.249487, 8.375623], [1.783998, 1.880254, 7.687372], [3.617104, 3.391708, 6.798476], [3.614207, 1.02653, 6.018154], [1.786775, 2.340142, 5.320624], [5.352687, 4.944768, 14.149087], [7.13346, 6.34879, 15.30314], [5.344373, 7.930913, 15.761906], [5.347591, 5.495525, 16.699117], [7.132492, 7.143061, 17.55012], [1.796427, 3.839816, -0.064167], [3.589121, 5.438448, 0.79019], [5.371763, 7.074249, 1.611195], [5.371832, 4.626948, 2.414608], [3.613042, 6.190546, 3.135964], [3.697755, 3.613236, 3.98837], [7.148371, 6.596169, 13.057885], [5.355047, 8.185898, 12.49394], [5.355726, 5.75661, 11.646401], [7.166848, 7.41494, 10.808932], [3.566056, 5.015353, 10.022299], [5.358873, 6.609347, 9.318066], [7.18677, 8.238339, 8.469781], [3.611501, 5.825985, 7.63473], [5.362622, 7.500768, 7.054826], [5.365299, 4.881694, 5.711284], [3.896209, 6.804969, 5.377888], [7.133821, 0.946261, 14.136147], [1.767512, 2.338375, 15.270493], [7.13707, 3.932531, 15.752392], [7.1331, 1.476435, 16.667619], [1.770132, 3.130771, 17.500027], [3.574506, -0.161931, -0.022032], [5.372965, 1.403672, 0.709468], [7.164323, 3.050264, 1.530735], [7.200777, 0.620351, 2.428506], [5.368682, 2.184593, 2.944599], [5.367563, 8.059492, 4.008624], [1.779586, 2.606749, 13.031342], [7.147925, 4.193891, 12.483343], [7.143376, 1.772143, 11.616593], [1.781436, 3.429707, 10.77797], [5.358566, 1.007897, 10.049944], [7.147886, 2.64135, 9.228939], [1.78383, 4.255118, 8.380482], [5.360882, 1.830461, 7.707337], [7.107497, 3.391304, 6.798991], [7.110453, 1.027609, 6.01653], [5.362328, 2.444468, 5.30331], [1.772349, 4.950668, 14.145447], [3.559606, 6.34456, 15.30731], [1.772528, 7.92911, 15.756998], [1.766387, 5.497249, 16.698154], [3.555325, 7.140412, 17.559392], [5.373854, 3.845468, -0.04107], [7.156205, 5.438558, 0.79025], [1.794208, 7.040872, 1.666635], [1.793932, 4.615901, 2.37745], [7.128117, 6.191712, 3.136463], [7.038161, 3.606107, 3.990247], [3.563515, 6.597537, 13.061071], [1.778272, 8.192541, 12.512614], [1.780677, 5.77019, 11.616553], [3.548632, 7.414789, 10.809894], [7.151185, 5.015846, 10.022551], [1.782767, 6.60805, 9.196102], [3.534424, 8.238123, 8.469935], [7.11062, 5.824925, 7.635001], [1.784993, 7.544822, 6.813747], [1.786988, 5.113037, 5.352106], [6.833025, 6.805037, 5.378909]]}, "relaxed_by_dft_angstrom": {"symbols": ["Cu", "Cu", "Cu", "Cu", "Cu", "Cu", "Cu", "Cu", "Cu", "Cu", "Cu", "Cu", "Cu", "Cu", "Cu", "Cu", "Cu", "Cu", "Cu", "Cu", "Cu", "Cu", "Cu", "Cu", "Cu", "Cu", "Cu", "Cu", "Cu", "Cu", "Cu", "Cu", "Cu", "Cu", "Cu", "Cu", "Cu", "Cu", "Cu", "Cu", "Cu", "Cu", "Cu", "Cu", "Cu", "Cu", "Cu", "Cu", "Cu", "Cu", "Cu", "Cu", "Cu", "Cu", "Cu", "Cu", "Cu", "Cu", "Cu", "Cu", "Cu", "Cu", "Cu", "Cu", "Cu", "Cu", "Cu", "Cu", "Cu", "Cu", "Cu", "Cu", "Cu", "Cu", "Cu", "Cu", "Cu", "Cu", "Cu", "Cu", "Cu", "Cu", "Cu", "Cu", "Cu", "Cu", "La", "Cu"], "cell": [[7.1536, 0.0, 0.0], [0.0, 7.997968, 0.0], [1.758593, 0.866447, 18.300013]], "positions": [[3.567121, 0.934464, 14.13843], [5.349459, 2.340472, 15.26133], [3.558205, 3.929322, 15.746106], [3.557855, 1.486887, 16.664044], [5.342902, 3.12949, 17.494974], [7.174955, -0.159392, -0.025483], [1.795452, 1.417493, 0.735992], [3.579911, 3.053563, 1.52693], [3.539527, 0.626051, 2.408252], [1.794803, 2.257136, 3.017037], [1.792925, 7.951672, 4.187557], [5.356693, 2.605176, 13.024677], [3.563207, 4.185265, 12.476519], [3.57156, 1.76842, 11.622805], [5.357413, 3.426232, 10.76248], [1.781693, 1.026555, 10.066062], [3.569665, 2.639547, 9.232929], [5.360144, 4.249783, 8.38054], [1.783793, 1.877279, 7.691932], [3.614634, 3.384456, 6.816136], [3.629336, 1.028521, 6.023829], [1.785913, 2.308776, 5.31902], [5.351957, 4.938864, 14.143992], [7.134749, 6.350314, 15.299096], [5.345013, 7.928432, 15.77555], [5.347507, 5.495705, 16.688631], [7.13353, 7.142212, 17.548475], [1.797426, 3.841775, -0.074091], [3.58712, 5.438622, 0.780562], [5.371243, 7.078621, 1.601556], [5.372016, 4.632269, 2.39443], [3.618527, 6.203589, 3.12487], [3.710936, 3.621834, 3.977233], [7.14768, 6.587322, 13.058937], [5.35525, 8.178138, 12.490352], [5.357649, 5.752643, 11.648526], [7.167219, 7.412884, 10.812797], [3.566899, 5.014075, 10.03053], [5.359553, 6.612142, 9.325166], [7.186417, 8.236853, 8.47387], [3.611603, 5.831814, 7.649252], [5.361967, 7.491542, 7.055192], [5.36421, 4.894915, 5.791518], [3.898693, 6.81007, 5.374403], [7.134464, 0.938529, 14.134968], [1.767015, 2.338859, 15.268302], [7.135653, 3.9315, 15.759866], [7.133438, 1.476251, 16.664098], [1.76897, 3.130302, 17.497375], [3.571757, -0.159358, -0.029539], [5.373031, 1.406943, 0.707232], [7.163829, 3.05434, 1.527579], [7.201699, 0.627458, 2.413819], [5.368842, 2.185896, 2.943759], [5.365293, 8.062558, 4.003946], [1.780824, 2.598347, 13.034042], [7.148689, 4.185589, 12.477989], [7.143095, 1.769795, 11.621213], [1.781372, 3.425843, 10.785385], [5.359036, 1.00811, 10.053517], [7.148919, 2.640353, 9.231937], [1.783227, 4.256996, 8.397456], [5.360706, 1.821549, 7.710954], [7.108848, 3.384568, 6.815821], [7.095023, 1.028297, 6.023917], [5.362322, 2.46811, 5.307998], [1.773463, 4.945096, 14.142604], [3.55828, 6.349478, 15.297599], [1.772215, 7.928162, 15.777782], [1.766934, 5.493837, 16.691109], [3.555168, 7.139955, 17.552263], [5.372782, 3.846008, -0.048219], [7.158196, 5.439131, 0.781204], [1.79478, 7.043981, 1.65772], [1.793731, 4.623959, 2.360893], [7.123, 6.205967, 3.124503], [7.024561, 3.615203, 3.978969], [3.56563, 6.584856, 13.055141], [1.778795, 8.185212, 12.508477], [1.779569, 5.770635, 11.619895], [3.549251, 7.413091, 10.810694], [7.150391, 5.014043, 10.031429], [1.782883, 6.612379, 9.202948], [3.534021, 8.237234, 8.471951], [7.109594, 5.831555, 7.648988], [1.784383, 7.557101, 6.811731], [1.786547, 5.104535, 5.355406], [6.827656, 6.809594, 5.374011]]}}, {"cell": "clean Σ9(221) tilt boundary", "dft_version": "0.2.0", "k_mesh": [4, 4, 2], "energy_eV": -636592.3994712739, "stress_GPa": [[0.9708, -0.0, -0.0], [-0.0, -0.3315, -0.0619], [-0.0, -0.0619, -0.0917]], "total_site_moment_bohr_magnetons": 0.0, "start_made_by": "relaxation in the learned potential PET-OMat", "start_angstrom": {"symbols": ["Cu", "Cu", "Cu", "Cu", "Cu", "Cu", "Cu", "Cu", "Cu", "Cu", "Cu", "Cu", "Cu", "Cu", "Cu", "Cu", "Cu", "Cu", "Cu", "Cu", "Cu", "Cu", "Cu", "Cu", "Cu", "Cu", "Cu", "Cu", "Cu", "Cu", "Cu", "Cu", "Cu", "Cu", "Cu", "Cu", "Cu", "Cu", "Cu", "Cu", "Cu", "Cu", "Cu", "Cu", "Cu", "Cu", "Cu", "Cu", "Cu", "Cu", "Cu", "Cu", "Cu", "Cu", "Cu", "Cu", "Cu", "Cu", "Cu", "Cu", "Cu", "Cu", "Cu", "Cu", "Cu", "Cu", "Cu", "Cu", "Cu", "Cu", "Cu", "Cu", "Cu", "Cu", "Cu", "Cu", "Cu", "Cu", "Cu", "Cu", "Cu", "Cu", "Cu", "Cu", "Cu", "Cu", "Cu", "Cu", "Cu", "Cu", "Cu", "Cu", "Cu", "Cu", "Cu", "Cu"], "cell": [[7.587539, -0.0, -0.0], [-0.0, 7.587539, -0.0], [-0.0, 2.402721, 19.598203]], "positions": [[5.68812, 9.375625, 15.15162], [6.95271, 3.921961, 15.783178], [5.68812, 6.052104, 16.300645], [6.95271, 8.132839, 16.919518], [5.68812, 2.650113, 17.546011], [6.95271, 4.77967, 18.116128], [5.68812, 6.873918, 18.711357], [6.95271, 8.972831, 19.317715], [0.629761, 1.107482, 0.306869], [1.894351, 3.206395, 0.913228], [0.629761, 5.300643, 1.508456], [1.894351, 7.430201, 2.078573], [0.629761, 1.947474, 2.705067], [1.894351, 4.02821, 3.323939], [0.629761, 6.158352, 3.841406], [1.894351, 0.704688, 4.472964], [6.95271, 7.332763, 14.467547], [6.95271, 3.095107, 13.490438], [5.68812, 5.159107, 13.942937], [0.629761, 6.926762, 12.363475], [6.95271, 8.973816, 11.868933], [0.629761, 3.618457, 11.425226], [6.95271, 5.651525, 10.679329], [0.629761, 7.741264, 10.023437], [6.95271, 2.33905, 9.601147], [0.629761, 4.428788, 8.945255], [6.95271, 6.461857, 8.199358], [0.629761, 1.106497, 7.755652], [6.95271, 3.153552, 7.26111], [1.894351, 4.921206, 5.681647], [0.629761, 6.985206, 6.134146], [0.629761, 2.74755, 5.157038], [0.629761, 9.375625, 15.15162], [1.894351, 3.921961, 15.783178], [0.629761, 6.052104, 16.300645], [1.894351, 8.132839, 16.919518], [0.629761, 2.650113, 17.546011], [1.894351, 4.77967, 18.116128], [0.629761, 6.873918, 18.711357], [1.894351, 8.972831, 19.317715], [3.15894, 1.107482, 0.306869], [4.42353, 3.206395, 0.913228], [3.15894, 5.300643, 1.508456], [4.42353, 7.430201, 2.078573], [3.15894, 1.947474, 2.705067], [4.42353, 4.02821, 3.323939], [3.15894, 6.158352, 3.841406], [4.42353, 0.704688, 4.472964], [1.894351, 7.332763, 14.467547], [1.894351, 3.095107, 13.490438], [0.629761, 5.159107, 13.942937], [3.15894, 6.926762, 12.363475], [1.894351, 8.973816, 11.868933], [3.15894, 3.618457, 11.425226], [1.894351, 5.651525, 10.679329], [3.15894, 7.741264, 10.023437], [1.894351, 2.33905, 9.601147], [3.15894, 4.428788, 8.945255], [1.894351, 6.461857, 8.199358], [3.15894, 1.106497, 7.755652], [1.894351, 3.153552, 7.26111], [4.42353, 4.921206, 5.681647], [3.15894, 6.985206, 6.134146], [3.15894, 2.74755, 5.157038], [3.15894, 9.375625, 15.15162], [4.42353, 3.921961, 15.783178], [3.15894, 6.052104, 16.300645], [4.42353, 8.132839, 16.919518], [3.15894, 2.650113, 17.546011], [4.42353, 4.77967, 18.116128], [3.15894, 6.873918, 18.711357], [4.42353, 8.972831, 19.317715], [5.68812, 1.107482, 0.306869], [6.95271, 3.206395, 0.913228], [5.68812, 5.300643, 1.508456], [6.95271, 7.430201, 2.078573], [5.68812, 1.947474, 2.705067], [6.95271, 4.02821, 3.323939], [5.68812, 6.158352, 3.841406], [6.95271, 0.704688, 4.472964], [4.42353, 7.332763, 14.467547], [4.42353, 3.095107, 13.490438], [3.15894, 5.159107, 13.942937], [5.68812, 6.926762, 12.363475], [4.42353, 8.973816, 11.868933], [5.68812, 3.618457, 11.425226], [4.42353, 5.651525, 10.679329], [5.68812, 7.741264, 10.023437], [4.42353, 2.33905, 9.601147], [5.68812, 4.428788, 8.945255], [4.42353, 6.461857, 8.199358], [5.68812, 1.106497, 7.755652], [4.42353, 3.153552, 7.26111], [6.95271, 4.921206, 5.681647], [5.68812, 6.985206, 6.134146], [5.68812, 2.74755, 5.157038]]}, "relaxed_by_dft_angstrom": {"symbols": ["Cu", "Cu", "Cu", "Cu", "Cu", "Cu", "Cu", "Cu", "Cu", "Cu", "Cu", "Cu", "Cu", "Cu", "Cu", "Cu", "Cu", "Cu", "Cu", "Cu", "Cu", "Cu", "Cu", "Cu", "Cu", "Cu", "Cu", "Cu", "Cu", "Cu", "Cu", "Cu", "Cu", "Cu", "Cu", "Cu", "Cu", "Cu", "Cu", "Cu", "Cu", "Cu", "Cu", "Cu", "Cu", "Cu", "Cu", "Cu", "Cu", "Cu", "Cu", "Cu", "Cu", "Cu", "Cu", "Cu", "Cu", "Cu", "Cu", "Cu", "Cu", "Cu", "Cu", "Cu", "Cu", "Cu", "Cu", "Cu", "Cu", "Cu", "Cu", "Cu", "Cu", "Cu", "Cu", "Cu", "Cu", "Cu", "Cu", "Cu", "Cu", "Cu", "Cu", "Cu", "Cu", "Cu", "Cu", "Cu", "Cu", "Cu", "Cu", "Cu", "Cu", "Cu", "Cu", "Cu"], "cell": [[7.587539, 0.0, 0.0], [0.0, 7.587539, 0.0], [0.0, 2.402721, 19.598203]], "positions": [[5.68812, 9.375625, 15.15162], [6.95271, 3.921961, 15.783178], [5.68812, 6.052104, 16.300645], [6.95271, 8.132839, 16.919518], [5.68812, 2.650113, 17.546011], [6.95271, 4.77967, 18.116128], [5.68812, 6.873918, 18.711357], [6.95271, 8.972831, 19.317715], [0.629761, 1.107482, 0.306869], [1.894351, 3.206395, 0.913228], [0.629761, 5.300643, 1.508456], [1.894351, 7.430201, 2.078573], [0.629761, 1.947474, 2.705067], [1.894351, 4.02821, 3.323939], [0.629761, 6.158352, 3.841406], [1.894351, 0.704688, 4.472964], [6.95271, 7.332763, 14.467547], [6.95271, 3.095107, 13.490438], [5.68812, 5.159107, 13.942937], [0.629761, 6.926762, 12.363475], [6.95271, 8.973816, 11.868933], [0.629761, 3.618457, 11.425226], [6.95271, 5.651525, 10.679329], [0.629761, 7.741264, 10.023437], [6.95271, 2.33905, 9.601147], [0.629761, 4.428788, 8.945255], [6.95271, 6.461857, 8.199358], [0.629761, 1.106497, 7.755652], [6.95271, 3.153552, 7.26111], [1.894351, 4.921206, 5.681647], [0.629761, 6.985206, 6.134146], [0.629761, 2.74755, 5.157038], [0.629761, 9.375625, 15.15162], [1.894351, 3.921961, 15.783178], [0.629761, 6.052104, 16.300645], [1.894351, 8.132839, 16.919518], [0.629761, 2.650113, 17.546011], [1.894351, 4.77967, 18.116128], [0.629761, 6.873918, 18.711357], [1.894351, 8.972831, 19.317715], [3.15894, 1.107482, 0.306869], [4.42353, 3.206395, 0.913228], [3.15894, 5.300643, 1.508456], [4.42353, 7.430201, 2.078573], [3.15894, 1.947474, 2.705067], [4.42353, 4.02821, 3.323939], [3.15894, 6.158352, 3.841406], [4.42353, 0.704688, 4.472964], [1.894351, 7.332763, 14.467547], [1.894351, 3.095107, 13.490438], [0.629761, 5.159107, 13.942937], [3.15894, 6.926762, 12.363475], [1.894351, 8.973816, 11.868933], [3.15894, 3.618457, 11.425226], [1.894351, 5.651525, 10.679329], [3.15894, 7.741264, 10.023437], [1.894351, 2.33905, 9.601147], [3.15894, 4.428788, 8.945255], [1.894351, 6.461857, 8.199358], [3.15894, 1.106497, 7.755652], [1.894351, 3.153552, 7.26111], [4.42353, 4.921206, 5.681647], [3.15894, 6.985206, 6.134146], [3.15894, 2.74755, 5.157038], [3.15894, 9.375625, 15.15162], [4.42353, 3.921961, 15.783178], [3.15894, 6.052104, 16.300645], [4.42353, 8.132839, 16.919518], [3.15894, 2.650113, 17.546011], [4.42353, 4.77967, 18.116128], [3.15894, 6.873918, 18.711357], [4.42353, 8.972831, 19.317715], [5.68812, 1.107482, 0.306869], [6.95271, 3.206395, 0.913228], [5.68812, 5.300643, 1.508456], [6.95271, 7.430201, 2.078573], [5.68812, 1.947474, 2.705067], [6.95271, 4.02821, 3.323939], [5.68812, 6.158352, 3.841406], [6.95271, 0.704688, 4.472964], [4.42353, 7.332763, 14.467547], [4.42353, 3.095107, 13.490438], [3.15894, 5.159107, 13.942937], [5.68812, 6.926762, 12.363475], [4.42353, 8.973816, 11.868933], [5.68812, 3.618457, 11.425226], [4.42353, 5.651525, 10.679329], [5.68812, 7.741264, 10.023437], [4.42353, 2.33905, 9.601147], [5.68812, 4.428788, 8.945255], [4.42353, 6.461857, 8.199358], [5.68812, 1.106497, 7.755652], [4.42353, 3.153552, 7.26111], [6.95271, 4.921206, 5.681647], [5.68812, 6.985206, 6.134146], [5.68812, 2.74755, 5.157038]]}}, {"cell": "Σ9(221) tilt boundary with one La", "site": "in place of one Cu, 0.8 Å from site 3, with like sites only 2.53 Å apart, 17 neighbours at 2.76–3.52 Å and the next at 3.90", "energy_from_the_grain_eV": -2.013, "k_mesh": [4, 4, 2], "energy_eV": -636225.69685275, "stress_GPa": [[-1.5127, -0.0, -0.0], [-0.0, -3.0849, -0.4028], [-0.0, -0.4028, -3.845]], "total_site_moment_bohr_magnetons": 0.0, "start_made_by": "relaxation in the learned potential PET-OMat", "start_angstrom": {"symbols": ["Cu", "Cu", "Cu", "Cu", "Cu", "Cu", "Cu", "Cu", "Cu", "Cu", "Cu", "Cu", "Cu", "Cu", "Cu", "Cu", "Cu", "Cu", "Cu", "Cu", "Cu", "Cu", "Cu", "Cu", "Cu", "Cu", "Cu", "Cu", "Cu", "Cu", "Cu", "Cu", "Cu", "Cu", "Cu", "Cu", "Cu", "Cu", "Cu", "Cu", "Cu", "Cu", "Cu", "Cu", "Cu", "Cu", "Cu", "Cu", "Cu", "Cu", "Cu", "Cu", "Cu", "Cu", "Cu", "Cu", "Cu", "Cu", "Cu", "Cu", "Cu", "Cu", "Cu", "Cu", "Cu", "Cu", "Cu", "Cu", "Cu", "Cu", "Cu", "Cu", "Cu", "Cu", "Cu", "Cu", "Cu", "Cu", "Cu", "Cu", "Cu", "Cu", "Cu", "Cu", "La", "Cu", "Cu", "Cu", "Cu", "Cu", "Cu", "Cu", "Cu", "Cu", "Cu", "Cu"], "cell": [[7.587539, 0.0, 0.0], [0.0, 7.587539, 0.0], [0.0, 2.402721, 19.598203]], "positions": [[5.700323, 9.44675, 15.279827], [6.97474, 3.916613, 15.871858], [5.70461, 6.086664, 16.528105], [6.976772, 8.16713, 16.934095], [5.68528, 2.691929, 17.625398], [6.973639, 4.785733, 18.190171], [5.691928, 6.911318, 18.803578], [6.95195, 8.986657, 19.349039], [0.630705, 1.101001, 0.35386], [1.890625, 3.216984, 0.943484], [0.630705, 5.309066, 1.50977], [1.896554, 7.4237, 2.111185], [0.630705, 1.94044, 2.710346], [1.893073, 4.0366, 3.319031], [0.630705, 6.133139, 3.840868], [1.89348, 0.692534, 4.483484], [6.96045, 7.50377, 14.378404], [6.830353, 3.22078, 13.441704], [5.84906, 5.316314, 14.317436], [0.630705, 6.80722, 12.28434], [7.036915, 8.921932, 11.852027], [0.630705, 3.591176, 11.400022], [6.979818, 5.611813, 10.503399], [0.630705, 7.686957, 9.967785], [6.976475, 2.233756, 9.514687], [0.630705, 4.322985, 8.815633], [6.957898, 6.401788, 8.139361], [0.630705, 1.002312, 7.708234], [6.958247, 2.9987, 7.167605], [1.898828, 4.881724, 5.716606], [0.630705, 6.929237, 6.090802], [0.630705, 2.748894, 5.085058], [0.630705, 9.493328, 15.082999], [1.87421, 3.916613, 15.871858], [0.630705, 6.096307, 16.284006], [1.872178, 8.16713, 16.934095], [0.630705, 2.649261, 17.593991], [1.875311, 4.785733, 18.190171], [0.630705, 6.890753, 18.721307], [1.897, 8.986657, 19.349039], [3.156741, 1.119385, 0.36838], [4.424475, 3.218939, 0.963654], [3.16001, 5.314792, 1.549817], [4.424475, 7.4321, 2.12715], [3.157847, 1.945918, 2.722279], [4.424475, 4.039378, 3.338237], [3.160433, 6.139629, 3.86931], [4.424475, 0.698145, 4.4896], [1.8885, 7.50377, 14.378404], [2.018597, 3.22078, 13.441704], [0.630705, 5.191284, 13.997599], [3.112019, 6.643673, 12.344899], [1.812035, 8.921932, 11.852027], [3.02877, 3.56649, 11.108724], [1.869132, 5.611813, 10.503399], [3.165781, 7.704862, 10.080101], [1.872475, 2.233756, 9.514687], [3.160807, 4.361162, 8.727419], [1.891052, 6.401788, 8.139361], [3.157482, 1.003797, 7.779673], [1.890703, 2.9987, 7.167605], [4.424475, 4.887106, 5.744115], [3.161859, 6.957756, 6.116946], [3.15613, 2.751662, 5.088788], [3.148627, 9.44675, 15.279827], [4.424475, 3.936026, 15.780996], [3.14434, 6.086664, 16.528105], [4.424475, 8.189106, 17.028893], [3.16367, 2.691929, 17.625398], [4.424475, 4.784493, 18.206427], [3.157022, 6.911318, 18.803578], [4.424475, 9.004762, 19.385989], [5.692209, 1.119385, 0.36838], [6.958325, 3.216984, 0.943484], [5.68894, 5.314792, 1.549817], [6.952396, 7.4237, 2.111185], [5.691103, 1.945918, 2.722279], [6.955877, 4.0366, 3.319031], [5.688517, 6.139629, 3.86931], [6.955469, 0.692534, 4.483484], [4.424475, 7.260189, 14.717567], [4.424475, 4.51905, 12.724136], [2.99989, 5.316314, 14.317436], [5.736931, 6.643673, 12.344899], [4.424475, 9.188226, 12.668558], [5.820179, 3.56649, 11.108724], [4.424475, 5.579452, 10.50131], [5.683169, 7.704862, 10.080101], [4.424475, 2.258593, 9.536663], [5.688143, 4.361162, 8.727419], [4.424475, 6.439686, 8.177858], [5.691468, 1.003797, 7.779673], [4.424475, 2.975868, 7.157461], [6.950122, 4.881724, 5.716606], [5.687091, 6.957756, 6.116946], [5.69282, 2.751662, 5.088788]]}, "relaxed_by_dft_angstrom": {"symbols": ["Cu", "Cu", "Cu", "Cu", "Cu", "Cu", "Cu", "Cu", "Cu", "Cu", "Cu", "Cu", "Cu", "Cu", "Cu", "Cu", "Cu", "Cu", "Cu", "Cu", "Cu", "Cu", "Cu", "Cu", "Cu", "Cu", "Cu", "Cu", "Cu", "Cu", "Cu", "Cu", "Cu", "Cu", "Cu", "Cu", "Cu", "Cu", "Cu", "Cu", "Cu", "Cu", "Cu", "Cu", "Cu", "Cu", "Cu", "Cu", "Cu", "Cu", "Cu", "Cu", "Cu", "Cu", "Cu", "Cu", "Cu", "Cu", "Cu", "Cu", "Cu", "Cu", "Cu", "Cu", "Cu", "Cu", "Cu", "Cu", "Cu", "Cu", "Cu", "Cu", "Cu", "Cu", "Cu", "Cu", "Cu", "Cu", "Cu", "Cu", "Cu", "Cu", "Cu", "Cu", "La", "Cu", "Cu", "Cu", "Cu", "Cu", "Cu", "Cu", "Cu", "Cu", "Cu", "Cu"], "cell": [[7.587539, 0.0, 0.0], [0.0, 7.587539, 0.0], [0.0, 2.402721, 19.598203]], "positions": [[5.708567, 9.451486, 15.291798], [6.974952, 3.91842, 15.8681], [5.708568, 6.090068, 16.520232], [6.977068, 8.170966, 16.945594], [5.687905, 2.693349, 17.632479], [6.970903, 4.789034, 18.192776], [5.692936, 6.915691, 18.801132], [6.952964, 8.990692, 19.354533], [0.630705, 1.101323, 0.352275], [1.893034, 3.216625, 0.945536], [0.630705, 5.308522, 1.510793], [1.897748, 7.424931, 2.114089], [0.630705, 1.938225, 2.708179], [1.891594, 4.036954, 3.317065], [0.630705, 6.134133, 3.841298], [1.892092, 0.688581, 4.482834], [6.955832, 7.477594, 14.416969], [6.875968, 3.229133, 13.431817], [5.820874, 5.291221, 14.308396], [0.630705, 6.818853, 12.295568], [7.038043, 8.925047, 11.835862], [0.630705, 3.572693, 11.352986], [6.979515, 5.612195, 10.508746], [0.630705, 7.681167, 9.969449], [6.975376, 2.226036, 9.503483], [0.630705, 4.322059, 8.819375], [6.956548, 6.399995, 8.146428], [0.630705, 0.99113, 7.709598], [6.961922, 2.993701, 7.166377], [1.898788, 4.874242, 5.704846], [0.630705, 6.917408, 6.093173], [0.630705, 2.747904, 5.078313], [0.630705, 9.482312, 15.096071], [1.873998, 3.91842, 15.8681], [0.630705, 6.091469, 16.314883], [1.871882, 8.170966, 16.945594], [0.630705, 2.654992, 17.591533], [1.878047, 4.789034, 18.192776], [0.630705, 6.892364, 18.730967], [1.895986, 8.990692, 19.354533], [3.157269, 1.122475, 0.371156], [4.424475, 3.221691, 0.964024], [3.159663, 5.315581, 1.551363], [4.424475, 7.433189, 2.131165], [3.158945, 1.944556, 2.726453], [4.424475, 4.040948, 3.336509], [3.160679, 6.140561, 3.872946], [4.424475, 0.69509, 4.493287], [1.893118, 7.477594, 14.416969], [1.972982, 3.229133, 13.431817], [0.630705, 5.224106, 14.033673], [3.098343, 6.649785, 12.346622], [1.810906, 8.925047, 11.835862], [3.027098, 3.568111, 11.087366], [1.869434, 5.612195, 10.508746], [3.16259, 7.704414, 10.071442], [1.873573, 2.226036, 9.503483], [3.161849, 4.360566, 8.71848], [1.892402, 6.399995, 8.146428], [3.158927, 1.001574, 7.775432], [1.887028, 2.993701, 7.166377], [4.424475, 4.883861, 5.734603], [3.159382, 6.950866, 6.119368], [3.155256, 2.754074, 5.083054], [3.140382, 9.451486, 15.291798], [4.424475, 3.936251, 15.819556], [3.140382, 6.090068, 16.520232], [4.424475, 8.191878, 17.031123], [3.161045, 2.693349, 17.632479], [4.424475, 4.794285, 18.209464], [3.156013, 6.915691, 18.801132], [4.424475, 9.007476, 19.390837], [5.691681, 1.122475, 0.371156], [6.955916, 3.216625, 0.945536], [5.689287, 5.315581, 1.551363], [6.951202, 7.424931, 2.114089], [5.690005, 1.944556, 2.726453], [6.957355, 4.036954, 3.317065], [5.68827, 6.140561, 3.872946], [6.956857, 0.688581, 4.482834], [4.424475, 7.260417, 14.724864], [4.424475, 4.55557, 12.671186], [3.028076, 5.291221, 14.308396], [5.750607, 6.649785, 12.346622], [4.424475, 9.202887, 12.688456], [5.821852, 3.568111, 11.087366], [4.424475, 5.590528, 10.485487], [5.686359, 7.704414, 10.071442], [4.424475, 2.260694, 9.519343], [5.687101, 4.360566, 8.71848], [4.424475, 6.445274, 8.176334], [5.690023, 1.001574, 7.775432], [4.424475, 2.973369, 7.148954], [6.950162, 4.874242, 5.704846], [5.689568, 6.950866, 6.119368], [5.693694, 2.754074, 5.083054]]}}, {"cell": "Σ9(221) tilt boundary with one La", "site": "in place of one Cu, 0.8 Å from site 4, with like sites only 2.53 Å apart, 17 neighbours at 2.77–3.50 Å and the next at 3.97", "energy_from_the_grain_eV": -1.971, "k_mesh": [4, 4, 2], "energy_eV": -636225.6069430828, "stress_GPa": [[-1.5364, -0.0, -0.0], [-0.0, -2.6914, 0.0921], [-0.0, 0.0921, -4.183]], "total_site_moment_bohr_magnetons": 0.0, "start_made_by": "relaxation in the learned potential PET-OMat", "start_angstrom": {"symbols": ["Cu", "Cu", "Cu", "Cu", "Cu", "Cu", "Cu", "Cu", "Cu", "Cu", "Cu", "Cu", "Cu", "Cu", "Cu", "Cu", "Cu", "Cu", "Cu", "Cu", "Cu", "Cu", "Cu", "Cu", "Cu", "Cu", "Cu", "Cu", "Cu", "Cu", "Cu", "Cu", "Cu", "Cu", "Cu", "Cu", "Cu", "Cu", "Cu", "Cu", "Cu", "Cu", "Cu", "Cu", "Cu", "Cu", "Cu", "Cu", "Cu", "Cu", "Cu", "Cu", "Cu", "Cu", "Cu", "Cu", "Cu", "Cu", "Cu", "Cu", "Cu", "La", "Cu", "Cu", "Cu", "Cu", "Cu", "Cu", "Cu", "Cu", "Cu", "Cu", "Cu", "Cu", "Cu", "Cu", "Cu", "Cu", "Cu", "Cu", "Cu", "Cu", "Cu", "Cu", "Cu", "Cu", "Cu", "Cu", "Cu", "Cu", "Cu", "Cu", "Cu", "Cu", "Cu", "Cu"], "cell": [[7.587539, 0.0, 0.0], [0.0, 7.587539, 0.0], [0.0, 2.402721, 19.598203]], "positions": [[5.6901, 9.401267, 15.146684], [6.958131, 3.948149, 15.806112], [5.690941, 6.088534, 16.312322], [6.954002, 8.168878, 16.903524], [5.689541, 2.675838, 17.529949], [6.955117, 4.814058, 18.102495], [5.691321, 6.915993, 18.682798], [6.95141, 9.008483, 19.28253], [0.630705, 1.144443, 0.276114], [1.889151, 3.254963, 0.856728], [0.630705, 5.354946, 1.442499], [1.90041, 7.459407, 2.020901], [0.630705, 2.005775, 2.652415], [1.878967, 4.110923, 3.227843], [0.630705, 6.205263, 3.777242], [1.8694, 0.70395, 4.358018], [6.961452, 7.364535, 14.481793], [6.957908, 3.143892, 13.530559], [5.688603, 5.168693, 14.019161], [0.630705, 6.911428, 12.370529], [6.969551, 8.969238, 11.992472], [0.630705, 3.641021, 11.48453], [6.974507, 5.634915, 10.690587], [0.630705, 7.734834, 10.035608], [6.978731, 2.362996, 9.7111], [0.630705, 4.362181, 8.886141], [6.947668, 6.366731, 8.174892], [0.630705, 1.107948, 7.805592], [6.856578, 3.082843, 7.221202], [1.816583, 4.968892, 5.624517], [0.630705, 7.062302, 6.10823], [0.630705, 2.757269, 5.147608], [0.630705, 9.404373, 15.15103], [1.890819, 3.948149, 15.806112], [0.630705, 6.084808, 16.30131], [1.894948, 8.168878, 16.903524], [0.630705, 2.678259, 17.536532], [1.893833, 4.814058, 18.102495], [0.630705, 6.915787, 18.673258], [1.89754, 9.008483, 19.28253], [3.162611, 1.135372, 0.256394], [4.424475, 3.255384, 0.84195], [3.161208, 5.344046, 1.46837], [4.424475, 7.434721, 2.027885], [3.156659, 1.981016, 2.572495], [4.424475, 4.083846, 3.245933], [3.165006, 6.181943, 3.861822], [4.424475, 0.720501, 4.311986], [1.887498, 7.364535, 14.481793], [1.891041, 3.143892, 13.530559], [0.630705, 5.191661, 13.975759], [3.147742, 6.875075, 12.444179], [1.879398, 8.969238, 11.992472], [3.159112, 3.598865, 11.495215], [1.874442, 5.634915, 10.690587], [3.135916, 7.740509, 10.248483], [1.870218, 2.362996, 9.7111], [3.155596, 4.375765, 9.065085], [1.901281, 6.366731, 8.174892], [3.013328, 1.023605, 8.091308], [1.992371, 3.082843, 7.221202], [4.424475, 4.681325, 6.456617], [3.119625, 7.222986, 6.153016], [3.022646, 2.786178, 4.874005], [3.15885, 9.401267, 15.146684], [4.424475, 3.943374, 15.81136], [3.158008, 6.088534, 16.312322], [4.424475, 8.169443, 16.90807], [3.159408, 2.675838, 17.529949], [4.424475, 4.81517, 18.096791], [3.157629, 6.915993, 18.682798], [4.424475, 9.002484, 19.285602], [5.686339, 1.135372, 0.256394], [6.959798, 3.254963, 0.856728], [5.687742, 5.344046, 1.46837], [6.948539, 7.459407, 2.020901], [5.692291, 1.981016, 2.572495], [6.969983, 4.110923, 3.227843], [5.683943, 6.181943, 3.861822], [6.979549, 0.70395, 4.358018], [4.424475, 7.359329, 14.495144], [4.424475, 3.143941, 13.536134], [3.160347, 5.168693, 14.019161], [5.701207, 6.875075, 12.444179], [4.424475, 8.954206, 12.022076], [5.689838, 3.598865, 11.495215], [4.424475, 5.617554, 10.777385], [5.713034, 7.740509, 10.248483], [4.424475, 2.324887, 9.666513], [5.693354, 4.375765, 9.065085], [4.424475, 6.617563, 8.458998], [5.835621, 1.023605, 8.091308], [4.424475, 1.786234, 6.468808], [7.032366, 4.968892, 5.624517], [5.729325, 7.222986, 6.153016], [5.826304, 2.786178, 4.874005]]}, "relaxed_by_dft_angstrom": {"symbols": ["Cu", "Cu", "Cu", "Cu", "Cu", "Cu", "Cu", "Cu", "Cu", "Cu", "Cu", "Cu", "Cu", "Cu", "Cu", "Cu", "Cu", "Cu", "Cu", "Cu", "Cu", "Cu", "Cu", "Cu", "Cu", "Cu", "Cu", "Cu", "Cu", "Cu", "Cu", "Cu", "Cu", "Cu", "Cu", "Cu", "Cu", "Cu", "Cu", "Cu", "Cu", "Cu", "Cu", "Cu", "Cu", "Cu", "Cu", "Cu", "Cu", "Cu", "Cu", "Cu", "Cu", "Cu", "Cu", "Cu", "Cu", "Cu", "Cu", "Cu", "Cu", "La", "Cu", "Cu", "Cu", "Cu", "Cu", "Cu", "Cu", "Cu", "Cu", "Cu", "Cu", "Cu", "Cu", "Cu", "Cu", "Cu", "Cu", "Cu", "Cu", "Cu", "Cu", "Cu", "Cu", "Cu", "Cu", "Cu", "Cu", "Cu", "Cu", "Cu", "Cu", "Cu", "Cu", "Cu"], "cell": [[7.587539, 0.0, 0.0], [0.0, 7.587539, 0.0], [0.0, 2.402721, 19.598203]], "positions": [[5.692211, 9.407195, 15.144119], [6.958016, 3.952367, 15.805432], [5.690769, 6.091381, 16.310167], [6.953624, 8.173528, 16.902711], [5.690227, 2.678484, 17.524086], [6.95289, 4.817922, 18.105198], [5.690963, 6.916947, 18.679468], [6.950307, 9.00977, 19.28107], [0.630705, 1.142655, 0.272827], [1.887896, 3.253942, 0.859389], [0.630705, 5.358203, 1.440248], [1.902093, 7.460872, 2.020578], [0.630705, 1.998158, 2.652395], [1.879369, 4.110086, 3.222836], [0.630705, 6.206619, 3.775804], [1.869539, 0.696546, 4.362963], [6.960845, 7.364712, 14.490009], [6.962127, 3.153485, 13.529914], [5.687601, 5.173636, 14.022566], [0.630705, 6.921402, 12.379543], [6.967736, 8.976953, 11.991683], [0.630705, 3.631931, 11.47024], [6.974795, 5.637495, 10.701949], [0.630705, 7.739134, 10.058902], [6.977898, 2.358146, 9.707287], [0.630705, 4.370544, 8.904658], [6.945514, 6.38266, 8.204689], [0.630705, 1.08109, 7.831332], [6.89024, 3.076987, 7.223248], [1.814402, 4.961085, 5.610464], [0.630705, 7.047754, 6.119098], [0.630705, 2.768877, 5.118257], [0.630705, 9.411054, 15.154527], [1.890934, 3.952367, 15.805432], [0.630705, 6.087064, 16.306483], [1.895325, 8.173528, 16.902711], [0.630705, 2.681177, 17.535128], [1.896059, 4.817922, 18.105198], [0.630705, 6.91837, 18.672874], [1.898643, 9.00977, 19.28107], [3.163427, 1.134786, 0.250768], [4.424475, 3.25282, 0.835033], [3.16138, 5.340553, 1.462604], [4.424475, 7.428792, 2.018913], [3.15791, 1.97558, 2.567229], [4.424475, 4.076724, 3.234229], [3.161964, 6.176256, 3.855733], [4.424475, 0.702159, 4.2972], [1.888104, 7.364712, 14.490009], [1.886822, 3.153485, 13.529914], [0.630705, 5.200607, 13.986002], [3.145726, 6.881227, 12.446439], [1.881213, 8.976953, 11.991683], [3.157627, 3.599046, 11.493577], [1.874154, 5.637495, 10.701949], [3.132886, 7.741998, 10.246088], [1.871051, 2.358146, 9.707287], [3.14848, 4.374993, 9.079882], [1.903435, 6.38266, 8.204689], [3.034306, 1.039785, 8.085747], [1.95871, 3.076987, 7.223248], [4.424475, 4.667982, 6.477634], [3.107634, 7.216944, 6.156746], [3.02146, 2.778783, 4.863251], [3.156739, 9.407195, 15.144119], [4.424475, 3.942841, 15.803816], [3.15818, 6.091381, 16.310167], [4.424475, 8.174995, 16.904027], [3.158723, 2.678484, 17.524086], [4.424475, 4.815862, 18.088989], [3.157987, 6.916947, 18.679468], [4.424475, 9.003386, 19.279506], [5.685523, 1.134786, 0.250768], [6.961054, 3.253942, 0.859389], [5.687569, 5.340553, 1.462604], [6.946856, 7.460872, 2.020578], [5.69104, 1.97558, 2.567229], [6.96958, 4.110086, 3.222836], [5.686985, 6.176256, 3.855733], [6.97941, 0.696546, 4.362963], [4.424475, 7.363865, 14.496052], [4.424475, 3.145848, 13.531537], [3.161348, 5.173636, 14.022566], [5.703223, 6.881227, 12.446439], [4.424475, 8.956082, 12.016148], [5.691323, 3.599046, 11.493577], [4.424475, 5.620739, 10.782862], [5.716063, 7.741998, 10.246088], [4.424475, 2.325222, 9.68779], [5.700469, 4.374993, 9.079882], [4.424475, 6.614049, 8.473362], [5.814643, 1.039785, 8.085747], [4.424475, 1.745032, 6.42757], [7.034548, 4.961085, 5.610464], [5.741316, 7.216944, 6.156746], [5.82749, 2.778783, 4.863251]]}}, {"cell": "Σ9(221) tilt boundary with one La", "site": "in place of one Cu, 1.0 Å from site 11, with like sites only 2.51 Å apart, 16 neighbours at 2.76–3.44 Å and the next at 3.79", "energy_from_the_grain_eV": -1.501, "k_mesh": [4, 4, 2], "energy_eV": -636225.1362381873, "stress_GPa": [[-0.9119, -0.4558, 0.8274], [-0.4558, -3.3973, -0.3051], [0.8274, -0.3051, -4.1862]], "total_site_moment_bohr_magnetons": 0.0, "start_made_by": "relaxation in the learned potential PET-OMat", "start_angstrom": {"symbols": ["Cu", "Cu", "Cu", "Cu", "Cu", "Cu", "Cu", "Cu", "Cu", "Cu", "Cu", "Cu", "Cu", "Cu", "Cu", "Cu", "Cu", "Cu", "Cu", "Cu", "Cu", "Cu", "Cu", "Cu", "Cu", "Cu", "Cu", "Cu", "Cu", "Cu", "Cu", "Cu", "Cu", "Cu", "La", "Cu", "Cu", "Cu", "Cu", "Cu", "Cu", "Cu", "Cu", "Cu", "Cu", "Cu", "Cu", "Cu", "Cu", "Cu", "Cu", "Cu", "Cu", "Cu", "Cu", "Cu", "Cu", "Cu", "Cu", "Cu", "Cu", "Cu", "Cu", "Cu", "Cu", "Cu", "Cu", "Cu", "Cu", "Cu", "Cu", "Cu", "Cu", "Cu", "Cu", "Cu", "Cu", "Cu", "Cu", "Cu", "Cu", "Cu", "Cu", "Cu", "Cu", "Cu", "Cu", "Cu", "Cu", "Cu", "Cu", "Cu", "Cu", "Cu", "Cu", "Cu"], "cell": [[7.587539, 0.0, 0.0], [0.0, 7.587539, 0.0], [0.0, 2.402721, 19.598203]], "positions": [[5.452086, 9.36951, 15.397879], [6.720505, 3.836961, 15.869027], [5.461484, 6.048586, 16.465585], [6.764492, 8.206903, 17.120153], [5.51778, 2.709797, 17.704096], [6.844225, 4.815486, 18.165771], [5.591136, 6.883823, 18.83385], [6.863629, 9.013191, 19.440518], [0.562595, 1.145789, 0.374582], [1.829138, 3.225488, 0.973369], [0.582056, 5.311553, 1.575855], [1.864706, 7.443777, 2.162492], [0.622495, 1.95677, 2.750712], [1.90102, 4.041018, 3.361234], [0.638411, 6.150137, 3.885239], [1.93208, 0.709104, 4.528018], [6.684527, 8.10737, 13.819885], [6.605402, 2.894622, 13.606266], [5.365299, 5.042573, 14.0056], [0.865949, 6.967797, 12.264171], [7.329922, 9.063826, 11.743829], [0.885318, 3.536935, 11.172927], [7.18046, 5.607425, 10.529967], [0.84761, 7.748587, 9.947776], [7.09996, 2.324244, 9.516078], [0.787614, 4.398578, 8.785167], [7.072587, 6.449351, 8.181852], [0.769029, 1.071727, 7.695264], [7.065493, 3.067881, 7.201643], [1.936392, 4.904126, 5.728835], [0.694046, 6.945636, 6.13687], [0.693787, 2.759218, 5.135186], [0.484603, 9.381555, 15.345222], [1.763458, 3.871204, 15.85497], [0.403614, 6.271063, 15.397646], [1.778442, 8.185001, 17.107856], [0.495697, 2.701234, 17.653311], [1.773286, 4.832964, 18.146006], [0.515992, 6.893084, 18.776527], [1.79754, 9.004826, 19.439865], [3.083197, 1.137227, 0.423753], [4.363062, 3.23001, 1.009031], [3.110408, 5.314192, 1.582239], [4.397322, 7.443704, 2.168969], [3.148754, 1.96052, 2.769691], [4.430338, 4.048742, 3.384164], [3.168736, 6.151206, 3.894474], [4.462475, 0.708804, 4.526234], [2.105527, 8.011512, 13.95424], [1.585507, 2.996348, 13.509563], [0.03701, 4.881515, 12.910002], [3.429506, 6.814723, 12.298604], [2.299899, 9.028741, 11.762973], [3.334617, 3.673154, 11.436503], [2.075347, 5.635497, 10.598163], [3.393946, 7.710183, 10.009376], [2.088755, 2.288886, 9.501302], [3.29516, 4.37448, 8.869464], [2.028344, 6.44213, 8.183575], [3.31794, 1.050797, 7.758072], [2.031898, 3.06634, 7.200425], [4.466635, 4.905378, 5.768495], [3.22155, 6.96503, 6.142176], [3.23229, 2.755108, 5.148325], [3.041476, 9.436345, 15.457141], [4.223393, 3.970832, 15.87334], [3.044387, 6.099041, 16.347381], [4.274888, 8.127991, 17.095344], [3.040804, 2.712423, 17.727405], [4.291997, 4.811542, 18.253929], [3.036947, 6.88338, 18.813392], [4.332412, 8.989285, 19.44322], [5.620318, 1.138614, 0.413752], [6.899493, 3.224541, 0.97897], [5.645051, 5.31637, 1.591569], [6.929395, 7.448233, 2.159626], [5.6816, 1.961806, 2.767438], [6.958016, 4.04094, 3.367813], [5.69769, 6.156093, 3.902102], [6.996294, 0.711133, 4.524657], [4.404691, 7.281787, 14.530657], [4.09027, 2.934352, 13.582816], [2.784447, 5.156128, 13.892058], [5.885355, 6.604743, 12.28388], [4.835753, 8.89499, 11.994352], [5.853605, 3.643032, 11.43384], [4.59739, 5.592651, 10.535441], [5.904933, 7.718192, 10.057941], [4.586365, 2.313854, 9.679359], [5.840059, 4.376752, 8.854607], [4.552149, 6.421491, 8.176624], [5.817328, 1.056572, 7.800656], [4.548421, 3.059571, 7.260969], [6.986859, 4.911894, 5.734007], [5.751642, 6.986121, 6.150601], [5.744226, 2.755799, 5.153375]]}, "relaxed_by_dft_angstrom": {"symbols": ["Cu", "Cu", "Cu", "Cu", "Cu", "Cu", "Cu", "Cu", "Cu", "Cu", "Cu", "Cu", "Cu", "Cu", "Cu", "Cu", "Cu", "Cu", "Cu", "Cu", "Cu", "Cu", "Cu", "Cu", "Cu", "Cu", "Cu", "Cu", "Cu", "Cu", "Cu", "Cu", "Cu", "Cu", "La", "Cu", "Cu", "Cu", "Cu", "Cu", "Cu", "Cu", "Cu", "Cu", "Cu", "Cu", "Cu", "Cu", "Cu", "Cu", "Cu", "Cu", "Cu", "Cu", "Cu", "Cu", "Cu", "Cu", "Cu", "Cu", "Cu", "Cu", "Cu", "Cu", "Cu", "Cu", "Cu", "Cu", "Cu", "Cu", "Cu", "Cu", "Cu", "Cu", "Cu", "Cu", "Cu", "Cu", "Cu", "Cu", "Cu", "Cu", "Cu", "Cu", "Cu", "Cu", "Cu", "Cu", "Cu", "Cu", "Cu", "Cu", "Cu", "Cu", "Cu", "Cu"], "cell": [[7.587539, 0.0, 0.0], [0.0, 7.587539, 0.0], [0.0, 2.402721, 19.598203]], "positions": [[5.451752, 9.366501, 15.400121], [6.714726, 3.841151, 15.865399], [5.463753, 6.052595, 16.465581], [6.765917, 8.220854, 17.131005], [5.520143, 2.716777, 17.702649], [6.842004, 4.818222, 18.171682], [5.594861, 6.889223, 18.834898], [6.867626, 9.020498, 19.444803], [0.561994, 1.150189, 0.377573], [1.828884, 3.226047, 0.976714], [0.581795, 5.310685, 1.58084], [1.861669, 7.44213, 2.165363], [0.618656, 1.953669, 2.753416], [1.896809, 4.041251, 3.359985], [0.63371, 6.150503, 3.891334], [1.928549, 0.705128, 4.525952], [6.670514, 8.107004, 13.820024], [6.594584, 2.896961, 13.603003], [5.35846, 5.051801, 14.002756], [0.868003, 6.959941, 12.253587], [7.335917, 9.058891, 11.749972], [0.888292, 3.537166, 11.167999], [7.182943, 5.60462, 10.524858], [0.850519, 7.749246, 9.945787], [7.10329, 2.3188, 9.51853], [0.791998, 4.394369, 8.787819], [7.074663, 6.445544, 8.183908], [0.777842, 1.068485, 7.699538], [7.072725, 3.065425, 7.204867], [1.925093, 4.899221, 5.722999], [0.68835, 6.944775, 6.140543], [0.690876, 2.757325, 5.131699], [0.477708, 9.39943, 15.344459], [1.780102, 3.86555, 15.856184], [0.420507, 6.283233, 15.402582], [1.782658, 8.199512, 17.121619], [0.497857, 2.711718, 17.651895], [1.778133, 4.834671, 18.152281], [0.517618, 6.898765, 18.782813], [1.797319, 9.01111, 19.445256], [3.083264, 1.137672, 0.425889], [4.363848, 3.230205, 1.009815], [3.111512, 5.315676, 1.581161], [4.394693, 7.444146, 2.17341], [3.145123, 1.95983, 2.769794], [4.4269, 4.049948, 3.38245], [3.162531, 6.149008, 3.896371], [4.457498, 0.705458, 4.525761], [2.098457, 8.036906, 13.926761], [1.573008, 2.997328, 13.506533], [0.027422, 4.877125, 12.897925], [3.430132, 6.811203, 12.297657], [2.301166, 9.031106, 11.751466], [3.340073, 3.662555, 11.420877], [2.080794, 5.632025, 10.592502], [3.398105, 7.709542, 10.012244], [2.090427, 2.288384, 9.496807], [3.300489, 4.370421, 8.871153], [2.030147, 6.439289, 8.189247], [3.327932, 1.044457, 7.761509], [2.038391, 3.063312, 7.20013], [4.45534, 4.900133, 5.762543], [3.214394, 6.95965, 6.144623], [3.229805, 2.756468, 5.142507], [3.040816, 9.423923, 15.45613], [4.229328, 3.966288, 15.871242], [3.059909, 6.091021, 16.363266], [4.27712, 8.13156, 17.1019], [3.044584, 2.716309, 17.727186], [4.296202, 4.817312, 18.256391], [3.036973, 6.886676, 18.816573], [4.335063, 8.994059, 19.445089], [5.618755, 1.138288, 0.416257], [6.89867, 3.2255, 0.981214], [5.64479, 5.317879, 1.591237], [6.927483, 7.447001, 2.163216], [5.678613, 1.960745, 2.768916], [6.955493, 4.040677, 3.367014], [5.693871, 6.154741, 3.903588], [6.989036, 0.70611, 4.525432], [4.380537, 7.28189, 14.534647], [4.081548, 2.938304, 13.580155], [2.799422, 5.142438, 13.887158], [5.889493, 6.609442, 12.280298], [4.834538, 8.902879, 11.986077], [5.86022, 3.636448, 11.421856], [4.600445, 5.588154, 10.540249], [5.906752, 7.71593, 10.055294], [4.588537, 2.309554, 9.66781], [5.843313, 4.373071, 8.856864], [4.553635, 6.418871, 8.185705], [5.826762, 1.052286, 7.801323], [4.555215, 3.05599, 7.261127], [6.976999, 4.90744, 5.730375], [5.742666, 6.979467, 6.154399], [5.742683, 2.758358, 5.149758]]}}, {"cell": "clean Σ5(100) twist boundary", "dft_version": "0.2.0", "k_mesh": [4, 4, 2], "energy_eV": -663116.5369925527, "stress_GPa": [[1.9178, -0.0, -0.0], [-0.0, 1.9178, -0.0], [-0.0, -0.0, 0.3681]], "total_site_moment_bohr_magnetons": 0.0, "start_made_by": "relaxation in the learned potential PET-OMat", "start_angstrom": {"symbols": ["Cu", "Cu", "Cu", "Cu", "Cu", "Cu", "Cu", "Cu", "Cu", "Cu", "Cu", "Cu", "Cu", "Cu", "Cu", "Cu", "Cu", "Cu", "Cu", "Cu", "Cu", "Cu", "Cu", "Cu", "Cu", "Cu", "Cu", "Cu", "Cu", "Cu", "Cu", "Cu", "Cu", "Cu", "Cu", "Cu", "Cu", "Cu", "Cu", "Cu", "Cu", "Cu", "Cu", "Cu", "Cu", "Cu", "Cu", "Cu", "Cu", "Cu", "Cu", "Cu", "Cu", "Cu", "Cu", "Cu", "Cu", "Cu", "Cu", "Cu", "Cu", "Cu", "Cu", "Cu", "Cu", "Cu", "Cu", "Cu", "Cu", "Cu", "Cu", "Cu", "Cu", "Cu", "Cu", "Cu", "Cu", "Cu", "Cu", "Cu", "Cu", "Cu", "Cu", "Cu", "Cu", "Cu", "Cu", "Cu", "Cu", "Cu", "Cu", "Cu", "Cu", "Cu", "Cu", "Cu", "Cu", "Cu", "Cu", "Cu"], "cell": [[7.587539, -2.52918, 0.0], [2.52918, 7.587539, 0.0], [0.0, 0.0, 18.470154]], "positions": [[7.261656, 2.404228, 14.941692], [2.287667, 2.34322, 14.941692], [2.275986, 4.945088, 14.718425], [9.851844, 5.017777, 14.941692], [7.407034, -0.10159, 14.941692], [8.618643, 3.662441, 16.676034], [3.520868, 3.698556, 16.676034], [6.051698, 1.131611, 16.676034], [1.011396, 1.151319, 16.74681], [8.616992, 1.171027, 16.676034], [9.851674, 4.936952, 0.010568], [7.326209, -0.10142, 0.010568], [7.342481, 2.404058, 0.010568], [2.287837, 2.424045, 0.010568], [2.275986, 4.945088, 0.010568], [1.011396, 1.151319, 1.74448], [8.616992, 1.171027, 1.815255], [8.618643, 3.662441, 1.815255], [3.520868, 3.698556, 1.815255], [6.051698, 1.131611, 1.815255], [2.287667, 2.34322, 3.549598], [2.275986, 4.945088, 3.772865], [4.793484, 2.488598, 3.549598], [7.407034, -0.10159, 3.549598], [7.261656, 2.404228, 3.549598], [8.144241, 2.110033, 12.784675], [2.581862, 3.225805, 12.784675], [9.557648, 4.135192, 12.784675], [6.524449, 0.192605, 12.784675], [1.011396, 1.151319, 13.007942], [2.275986, 4.945088, 10.979556], [4.32593, 3.430202, 11.050332], [6.320052, 1.936674, 11.050332], [8.348638, 0.365964, 11.050332], [7.81358, 3.930795, 11.050332], [6.58921, 0.144246, 9.245645], [1.011396, 1.151319, 9.245645], [8.07948, 2.158392, 9.245645], [2.533503, 3.161043, 9.245645], [9.606008, 4.199954, 9.245645], [8.348638, 0.365964, 7.440958], [2.755221, 1.401616, 7.440958], [2.275986, 4.945088, 7.511734], [4.32593, 3.430202, 7.440958], [6.320052, 1.936674, 7.440958], [2.581862, 3.225805, 5.706615], [9.557648, 4.135192, 5.706615], [6.524449, 0.192605, 5.706615], [1.011396, 1.151319, 5.483348], [8.144241, 2.110033, 5.706615], [2.203297, -0.124952, 14.941692], [7.346026, 4.872399, 14.941692], [4.805165, -0.113271, 14.718425], [4.793484, 2.488598, 14.941692], [4.877854, 4.956769, 14.941692], [3.560284, 1.133261, 16.676034], [6.050047, -1.359803, 16.676034], [3.522518, 6.18997, 16.676034], [6.069755, 3.680498, 16.74681], [6.087813, 6.229386, 16.676034], [4.793315, 2.407773, 0.010568], [4.797029, 4.956939, 0.010568], [2.284122, -0.125121, 0.010568], [7.346196, 4.953224, 0.010568], [4.805165, -0.113271, 0.010568], [6.069755, 3.680498, 1.74448], [6.087813, 6.229386, 1.815255], [3.560284, 1.133261, 1.815255], [6.050047, -1.359803, 1.815255], [3.522518, 6.18997, 1.815255], [7.346026, 4.872399, 3.549598], [4.805165, -0.113271, 3.772865], [9.851844, 5.017777, 3.549598], [4.877854, 4.956769, 3.549598], [2.203297, -0.124952, 3.549598], [3.085882, -0.419147, 12.784675], [7.640221, 5.754985, 12.784675], [4.499289, 1.606012, 12.784675], [3.995269, 5.250964, 12.784675], [6.069755, 3.680498, 13.007942], [4.805165, -0.113271, 10.979556], [6.85511, -1.628157, 11.050332], [3.790872, 6.995033, 11.050332], [5.819459, 5.424323, 11.050332], [2.755221, 1.401616, 11.050332], [4.060031, 5.202605, 9.245645], [6.069755, 3.680498, 9.245645], [3.021121, -0.370788, 9.245645], [7.591862, 5.690223, 9.245645], [4.547649, 1.670774, 9.245645], [5.819459, 5.424323, 7.440958], [7.81358, 3.930795, 7.440958], [4.805165, -0.113271, 7.511734], [6.85511, -1.628157, 7.440958], [3.790872, 6.995033, 7.440958], [7.640221, 5.754985, 5.706615], [4.499289, 1.606012, 5.706615], [3.995269, 5.250964, 5.706615], [6.069755, 3.680498, 5.483348], [3.085882, -0.419147, 5.706615]]}, "relaxed_by_dft_angstrom": {"symbols": ["Cu", "Cu", "Cu", "Cu", "Cu", "Cu", "Cu", "Cu", "Cu", "Cu", "Cu", "Cu", "Cu", "Cu", "Cu", "Cu", "Cu", "Cu", "Cu", "Cu", "Cu", "Cu", "Cu", "Cu", "Cu", "Cu", "Cu", "Cu", "Cu", "Cu", "Cu", "Cu", "Cu", "Cu", "Cu", "Cu", "Cu", "Cu", "Cu", "Cu", "Cu", "Cu", "Cu", "Cu", "Cu", "Cu", "Cu", "Cu", "Cu", "Cu", "Cu", "Cu", "Cu", "Cu", "Cu", "Cu", "Cu", "Cu", "Cu", "Cu", "Cu", "Cu", "Cu", "Cu", "Cu", "Cu", "Cu", "Cu", "Cu", "Cu", "Cu", "Cu", "Cu", "Cu", "Cu", "Cu", "Cu", "Cu", "Cu", "Cu", "Cu", "Cu", "Cu", "Cu", "Cu", "Cu", "Cu", "Cu", "Cu", "Cu", "Cu", "Cu", "Cu", "Cu", "Cu", "Cu", "Cu", "Cu", "Cu", "Cu"], "cell": [[7.587539, -2.52918, 0.0], [2.52918, 7.587539, 0.0], [0.0, 0.0, 18.470154]], "positions": [[7.261656, 2.404228, 14.941692], [2.287667, 2.34322, 14.941692], [2.275986, 4.945088, 14.718425], [9.851844, 5.017777, 14.941692], [7.407034, -0.10159, 14.941692], [8.618643, 3.662441, 16.676035], [3.520868, 3.698556, 16.676035], [6.051698, 1.131611, 16.676035], [1.011396, 1.151319, 16.74681], [8.616992, 1.171027, 16.676035], [9.851674, 4.936952, 0.010568], [7.326209, -0.10142, 0.010568], [7.342481, 2.404058, 0.010568], [2.287836, 2.424045, 0.010568], [2.275986, 4.945088, 0.010568], [1.011396, 1.151319, 1.744479], [8.616992, 1.171027, 1.815255], [8.618643, 3.662441, 1.815255], [3.520868, 3.698556, 1.815255], [6.051698, 1.131611, 1.815255], [2.287667, 2.34322, 3.549598], [2.275986, 4.945088, 3.772865], [4.793484, 2.488598, 3.549598], [7.407034, -0.10159, 3.549598], [7.261656, 2.404228, 3.549598], [8.144241, 2.110032, 12.784675], [2.581862, 3.225805, 12.784675], [9.557649, 4.135192, 12.784675], [6.524449, 0.192605, 12.784675], [1.011396, 1.151319, 13.007942], [2.275986, 4.945088, 10.979556], [4.32593, 3.430202, 11.050332], [6.320052, 1.936674, 11.050332], [8.348638, 0.365964, 11.050332], [7.81358, 3.930795, 11.050332], [6.58921, 0.144246, 9.245645], [1.011396, 1.151319, 9.245645], [8.07948, 2.158392, 9.245645], [2.533503, 3.161043, 9.245645], [9.606008, 4.199954, 9.245645], [8.348638, 0.365964, 7.440958], [2.755221, 1.401616, 7.440958], [2.275986, 4.945088, 7.511733], [4.32593, 3.430202, 7.440958], [6.320052, 1.936674, 7.440958], [2.581862, 3.225805, 5.706615], [9.557649, 4.135192, 5.706615], [6.524449, 0.192605, 5.706615], [1.011396, 1.151319, 5.483348], [8.144241, 2.110032, 5.706615], [2.203297, -0.124952, 14.941692], [7.346026, 4.872399, 14.941692], [4.805165, -0.113271, 14.718425], [4.793484, 2.488598, 14.941692], [4.877854, 4.956769, 14.941692], [3.560283, 1.133261, 16.676035], [6.050047, -1.359803, 16.676035], [3.522518, 6.18997, 16.676035], [6.069755, 3.680498, 16.74681], [6.087813, 6.229386, 16.676035], [4.793315, 2.407773, 0.010568], [4.797029, 4.956939, 0.010568], [2.284122, -0.125122, 0.010568], [7.346196, 4.953224, 0.010568], [4.805165, -0.113271, 0.010568], [6.069755, 3.680498, 1.744479], [6.087813, 6.229386, 1.815255], [3.560283, 1.133261, 1.815255], [6.050047, -1.359803, 1.815255], [3.522518, 6.18997, 1.815255], [7.346026, 4.872399, 3.549598], [4.805165, -0.113271, 3.772865], [9.851844, 5.017777, 3.549598], [4.877854, 4.956769, 3.549598], [2.203297, -0.124952, 3.549598], [3.085882, -0.419147, 12.784675], [7.640221, 5.754985, 12.784675], [4.499289, 1.606012, 12.784675], [3.995269, 5.250964, 12.784675], [6.069755, 3.680498, 13.007942], [4.805165, -0.113271, 10.979556], [6.85511, -1.628158, 11.050332], [3.790872, 6.995033, 11.050332], [5.819459, 5.424323, 11.050332], [2.755221, 1.401616, 11.050332], [4.060031, 5.202605, 9.245645], [6.069755, 3.680498, 9.245645], [3.02112, -0.370788, 9.245645], [7.591862, 5.690223, 9.245645], [4.547648, 1.670774, 9.245645], [5.819459, 5.424323, 7.440958], [7.81358, 3.930795, 7.440958], [4.805165, -0.113271, 7.511733], [6.85511, -1.628158, 7.440958], [3.790872, 6.995033, 7.440958], [7.640221, 5.754985, 5.706615], [4.499289, 1.606012, 5.706615], [3.995269, 5.250964, 5.706615], [6.069755, 3.680498, 5.483348], [3.085882, -0.419147, 5.706615]]}}, {"cell": "Σ5(100) twist boundary with one La", "site": "in place of one Cu, with the grains slid, 13 neighbours at 2.71–3.23 Å and the next at 3.40", "energy_from_the_grain_eV": -2.045, "k_mesh": [4, 4, 2], "energy_eV": -662749.9981374469, "stress_GPa": [[-1.5087, 0.1087, -0.4241], [0.1087, -1.5416, 0.1841], [-0.4241, 0.1841, -2.1347]], "total_site_moment_bohr_magnetons": 0.0, "start_made_by": "relaxation in the learned potential PET-OMat", "start_angstrom": {"symbols": ["Cu", "Cu", "Cu", "Cu", "Cu", "Cu", "Cu", "Cu", "Cu", "Cu", "Cu", "Cu", "Cu", "Cu", "Cu", "Cu", "Cu", "Cu", "Cu", "Cu", "Cu", "Cu", "Cu", "Cu", "Cu", "Cu", "Cu", "Cu", "Cu", "Cu", "Cu", "Cu", "Cu", "Cu", "Cu", "Cu", "Cu", "Cu", "Cu", "Cu", "Cu", "Cu", "Cu", "Cu", "Cu", "Cu", "Cu", "Cu", "Cu", "Cu", "Cu", "Cu", "Cu", "Cu", "Cu", "La", "Cu", "Cu", "Cu", "Cu", "Cu", "Cu", "Cu", "Cu", "Cu", "Cu", "Cu", "Cu", "Cu", "Cu", "Cu", "Cu", "Cu", "Cu", "Cu", "Cu", "Cu", "Cu", "Cu", "Cu", "Cu", "Cu", "Cu", "Cu", "Cu", "Cu", "Cu", "Cu", "Cu", "Cu", "Cu", "Cu", "Cu", "Cu", "Cu", "Cu", "Cu", "Cu", "Cu", "Cu"], "cell": [[7.587539, -2.52918, 0.0], [2.52918, 7.587539, 0.0], [0.0, 0.0, 18.470154]], "positions": [[6.836842, 2.377775, 14.957497], [1.262851, 3.034032, 14.521718], [2.85868, 4.848258, 14.537856], [8.652403, 3.870501, 14.534821], [6.633497, 0.053048, 15.127344], [7.947071, 3.798621, 16.809825], [3.041277, 4.078169, 16.7853], [5.609551, 1.24325, 16.892969], [0.225017, 1.388114, 16.8822], [8.151693, 1.32056, 16.762811], [9.216705, 5.070732, 0.095377], [6.705657, 0.015206, 0.192805], [6.763903, 2.553119, 0.152761], [1.675591, 2.57775, 0.081079], [1.685175, 5.125062, 0.096708], [0.41538, 1.298646, 1.890091], [7.999759, 1.291653, 1.902442], [7.955458, 3.842903, 1.924481], [2.898502, 3.803227, 1.87387], [5.421869, 1.319055, 1.828334], [1.571088, 2.593781, 3.804367], [1.673903, 5.158596, 3.593418], [4.198866, 2.579191, 3.615528], [6.614272, 0.018601, 3.564995], [6.735391, 2.477543, 3.67163], [8.681122, 2.081967, 12.749079], [3.108769, 3.011172, 12.797803], [10.29652, 4.044082, 12.726792], [7.221367, -0.029744, 12.780244], [1.700427, 1.014784, 12.81157], [2.898903, 4.775508, 10.995187], [4.934924, 3.216681, 11.043051], [6.925749, 1.747465, 11.047847], [8.968673, 0.239636, 11.008855], [8.459355, 3.811324, 11.031857], [7.200524, -0.020297, 9.24645], [1.646579, 0.997416, 9.239685], [8.715302, 2.012349, 9.254076], [3.174449, 3.008251, 9.248483], [10.222869, 4.024919, 9.247976], [9.002813, 0.23979, 7.521698], [3.45191, 1.243488, 7.443233], [2.905508, 4.794524, 7.466072], [4.936198, 3.219923, 7.461781], [6.937397, 1.741011, 7.474913], [3.149302, 3.081425, 5.690259], [10.3114, 3.9541, 5.552999], [7.289461, -0.068769, 5.773749], [1.680452, 1.031125, 5.764138], [8.651555, 1.94571, 5.72439], [0.13514, 0.591108, 14.579865], [6.482666, 4.907187, 14.886575], [4.474297, -0.425444, 14.714639], [4.678355, 3.319413, 14.57742], [4.549994, 6.591144, 14.516205], [2.928645, 1.391677, 15.970297], [5.349928, -1.318702, 16.773508], [2.873172, 6.536166, 16.519033], [5.48121, 3.692702, 16.824183], [5.384733, 6.160118, 16.765058], [4.176252, 2.565913, 0.093259], [4.196272, 5.105359, 0.149186], [1.630143, 0.031727, 0.017234], [6.697267, 5.066799, 0.122441], [4.141516, 0.021421, 0.062957], [5.472854, 3.843734, 1.925933], [5.44458, 6.365188, 1.876528], [2.876302, 1.305806, 1.864445], [5.406942, -1.272175, 1.885928], [2.917513, 6.387445, 1.847002], [6.629945, 5.142732, 3.814878], [4.187239, 0.10669, 3.578961], [9.283752, 5.12159, 3.632839], [4.094237, 5.078796, 3.585829], [1.689603, -0.043308, 3.67373], [3.57411, -0.559669, 12.623826], [8.176637, 5.623902, 12.899463], [5.166609, 1.408242, 13.037857], [4.683047, 4.98283, 12.72171], [6.678088, 3.534958, 12.813632], [5.439722, -0.261827, 11.043454], [7.448355, -1.774607, 11.024217], [4.398752, 6.807621, 10.94702], [6.456376, 5.262721, 10.980113], [3.425212, 1.267397, 11.025003], [4.677404, 5.010363, 9.235946], [6.709534, 3.499558, 9.244019], [3.676872, -0.51402, 9.250811], [8.231189, 5.550478, 9.241562], [5.187437, 1.48625, 9.250634], [6.476889, 5.292417, 7.525874], [8.506467, 3.770837, 7.442232], [5.438317, -0.261391, 7.455608], [7.464281, -1.828145, 7.463197], [4.409805, 6.803343, 7.492934], [8.207408, 5.603294, 5.696071], [5.246618, 1.424445, 5.538428], [4.760614, 4.994865, 5.79402], [6.734285, 3.559606, 5.757605], [3.593681, -0.582069, 5.722882]]}, "relaxed_by_dft_angstrom": {"symbols": ["Cu", "Cu", "Cu", "Cu", "Cu", "Cu", "Cu", "Cu", "Cu", "Cu", "Cu", "Cu", "Cu", "Cu", "Cu", "Cu", "Cu", "Cu", "Cu", "Cu", "Cu", "Cu", "Cu", "Cu", "Cu", "Cu", "Cu", "Cu", "Cu", "Cu", "Cu", "Cu", "Cu", "Cu", "Cu", "Cu", "Cu", "Cu", "Cu", "Cu", "Cu", "Cu", "Cu", "Cu", "Cu", "Cu", "Cu", "Cu", "Cu", "Cu", "Cu", "Cu", "Cu", "Cu", "Cu", "La", "Cu", "Cu", "Cu", "Cu", "Cu", "Cu", "Cu", "Cu", "Cu", "Cu", "Cu", "Cu", "Cu", "Cu", "Cu", "Cu", "Cu", "Cu", "Cu", "Cu", "Cu", "Cu", "Cu", "Cu", "Cu", "Cu", "Cu", "Cu", "Cu", "Cu", "Cu", "Cu", "Cu", "Cu", "Cu", "Cu", "Cu", "Cu", "Cu", "Cu", "Cu", "Cu", "Cu", "Cu"], "cell": [[7.587539, -2.52918, 0.0], [2.52918, 7.587539, 0.0], [0.0, 0.0, 18.470154]], "positions": [[6.841996, 2.376651, 14.968387], [1.243092, 3.058511, 14.508065], [2.865817, 4.84398, 14.530757], [8.659252, 3.86159, 14.532803], [6.629859, 0.056409, 15.145079], [7.946559, 3.803885, 16.811006], [3.034845, 4.102823, 16.795611], [5.615901, 1.243889, 16.91755], [0.212699, 1.387479, 16.885387], [8.152238, 1.320387, 16.774734], [9.215334, 5.068848, 0.100164], [6.708541, 0.012302, 0.198767], [6.766817, 2.559401, 0.158019], [1.670358, 2.581021, 0.091989], [1.682378, 5.131165, 0.10625], [0.415539, 1.294446, 1.894627], [7.997513, 1.293174, 1.907593], [7.959185, 3.844653, 1.931375], [2.896211, 3.807539, 1.877777], [5.421618, 1.31993, 1.826045], [1.577106, 2.587848, 3.804504], [1.67361, 5.157759, 3.598712], [4.192149, 2.574987, 3.61374], [6.617152, 0.023, 3.562039], [6.731157, 2.482937, 3.671612], [8.685881, 2.087786, 12.734115], [3.107498, 3.014038, 12.797426], [10.298197, 4.042368, 12.718585], [7.215944, -0.038345, 12.785702], [1.695353, 1.012157, 12.798593], [2.901398, 4.773835, 10.98926], [4.93818, 3.213659, 11.041383], [6.92252, 1.741629, 11.046816], [8.967026, 0.240517, 11.008981], [8.457609, 3.812763, 11.023032], [7.200169, -0.020953, 9.242515], [1.650117, 0.997491, 9.241071], [8.713466, 2.012836, 9.254492], [3.174398, 3.005181, 9.248153], [10.221351, 4.02457, 9.245253], [9.001794, 0.24051, 7.522023], [3.451162, 1.242054, 7.443035], [2.902909, 4.792387, 7.467587], [4.935636, 3.220088, 7.462447], [6.935642, 1.737357, 7.47474], [3.151299, 3.079267, 5.693541], [10.309152, 3.955382, 5.557541], [7.287645, -0.072801, 5.769534], [1.678145, 1.02897, 5.771303], [8.647611, 1.941793, 5.723685], [0.126764, 0.597895, 14.5671], [6.49666, 4.908102, 14.896667], [4.485805, -0.435015, 14.70884], [4.706707, 3.337494, 14.547785], [4.548175, 6.590047, 14.50663], [2.928949, 1.411679, 15.944384], [5.339729, -1.312004, 16.789259], [2.876475, 6.54749, 16.513322], [5.47613, 3.686745, 16.821402], [5.381347, 6.153937, 16.764227], [4.174979, 2.574188, 0.102015], [4.199418, 5.105716, 0.15358], [1.625138, 0.029827, 0.018126], [6.69525, 5.063258, 0.128833], [4.138554, 0.01736, 0.071945], [5.471427, 3.842853, 1.933123], [5.442825, 6.363127, 1.881042], [2.876884, 1.302729, 1.86883], [5.408147, -1.270732, 1.88688], [2.920905, 6.386761, 1.856515], [6.636584, 5.140904, 3.816589], [4.18959, 0.103431, 3.579726], [9.283998, 5.12376, 3.636333], [4.096225, 5.077237, 3.589379], [1.69133, -0.042717, 3.681842], [3.574925, -0.563229, 12.623186], [8.176911, 5.608257, 12.884178], [5.172524, 1.411222, 13.015073], [4.686049, 4.985485, 12.70946], [6.684973, 3.533409, 12.817531], [5.439807, -0.268346, 11.03733], [7.449222, -1.7747, 11.016911], [4.399999, 6.805664, 10.941402], [6.455247, 5.260201, 10.973009], [3.427477, 1.267155, 11.027951], [4.67653, 5.005647, 9.23485], [6.709074, 3.495271, 9.24075], [3.677497, -0.513697, 9.249897], [8.22998, 5.549411, 9.235925], [5.185759, 1.483839, 9.248118], [6.475243, 5.291446, 7.526354], [8.503471, 3.768324, 7.439594], [5.438152, -0.263151, 7.452174], [7.465793, -1.826613, 7.467156], [4.411277, 6.800061, 7.495733], [8.20916, 5.596968, 5.700944], [5.245408, 1.425487, 5.536066], [4.758663, 4.994861, 5.79466], [6.729809, 3.556306, 5.759634], [3.594219, -0.582788, 5.722803]]}}, {"cell": "Σ5(100) twist boundary with one La", "site": "in place of one Cu, with the grains slid, 12 neighbours at 2.67–2.98 Å and the next at 3.31", "energy_from_the_grain_eV": -1.816, "k_mesh": [4, 4, 2], "energy_eV": -662749.7134185294, "stress_GPa": [[-0.7148, -0.1488, -0.1988], [-0.1488, -0.8323, 0.2373], [-0.1988, 0.2373, -2.6555]], "total_site_moment_bohr_magnetons": 0.0, "start_made_by": "relaxation in the learned potential PET-OMat", "start_angstrom": {"symbols": ["Cu", "Cu", "Cu", "Cu", "Cu", "Cu", "Cu", "Cu", "Cu", "Cu", "Cu", "Cu", "Cu", "Cu", "Cu", "Cu", "Cu", "Cu", "Cu", "Cu", "Cu", "Cu", "Cu", "Cu", "Cu", "Cu", "Cu", "Cu", "Cu", "Cu", "Cu", "Cu", "Cu", "Cu", "Cu", "Cu", "Cu", "Cu", "Cu", "Cu", "Cu", "Cu", "Cu", "Cu", "Cu", "Cu", "Cu", "Cu", "Cu", "Cu", "Cu", "Cu", "Cu", "La", "Cu", "Cu", "Cu", "Cu", "Cu", "Cu", "Cu", "Cu", "Cu", "Cu", "Cu", "Cu", "Cu", "Cu", "Cu", "Cu", "Cu", "Cu", "Cu", "Cu", "Cu", "Cu", "Cu", "Cu", "Cu", "Cu", "Cu", "Cu", "Cu", "Cu", "Cu", "Cu", "Cu", "Cu", "Cu", "Cu", "Cu", "Cu", "Cu", "Cu", "Cu", "Cu", "Cu", "Cu", "Cu", "Cu"], "cell": [[7.587539, -2.52918, 0.0], [2.52918, 7.587539, 0.0], [0.0, 0.0, 18.470154]], "positions": [[7.470222, 2.637831, 14.960644], [1.676049, 2.845155, 14.805471], [2.352586, 5.23738, 14.833422], [9.654008, 5.386056, 14.768799], [6.928222, 0.29948, 15.061391], [8.505339, 4.019563, 16.726938], [3.346595, 4.1216, 16.815894], [5.921172, 1.497436, 16.884088], [0.793706, 1.51766, 16.727823], [8.459914, 1.497016, 16.825093], [9.689386, 5.310506, 0.05876], [7.163995, 0.220585, 0.110201], [7.191168, 2.802425, 0.097073], [2.091689, 2.788737, 0.10902], [2.115911, 5.359892, 0.102298], [0.814273, 1.49331, 1.864387], [8.438446, 1.549903, 1.811662], [8.451222, 4.082661, 1.899159], [3.380953, 4.054517, 1.858957], [5.863056, 1.546958, 1.863855], [2.015714, 2.763853, 3.571672], [2.145983, 5.239123, 3.657805], [4.574129, 2.857482, 3.771411], [7.184041, 0.34712, 3.549288], [7.196351, 2.803005, 3.574322], [8.337187, 1.773806, 12.8776], [2.665697, 2.772207, 12.606818], [9.756528, 3.90438, 12.761875], [6.748575, -0.19694, 12.767084], [1.132075, 0.854941, 12.819753], [2.41874, 4.600028, 10.96801], [4.517439, 3.069904, 11.026549], [6.545959, 1.590428, 11.027715], [8.476272, 0.040136, 10.950144], [8.0576, 3.606078, 10.968333], [6.745067, -0.195895, 9.184192], [1.190613, 0.796321, 9.185999], [8.262371, 1.812451, 9.210553], [2.707748, 2.806681, 9.226866], [9.802385, 3.823096, 9.185106], [8.520648, 0.055667, 7.428228], [2.955621, 1.011665, 7.429606], [2.430966, 4.575949, 7.452657], [4.498057, 3.0624, 7.4975], [6.518603, 1.561608, 7.41148], [2.783505, 2.783182, 5.751789], [9.822109, 3.853964, 5.720118], [6.665115, -0.2703, 5.717369], [1.156655, 0.879322, 5.648758], [8.295546, 1.716717, 5.512677], [2.19164, 0.438474, 14.938399], [7.123223, 4.970633, 14.944501], [4.619269, -0.251811, 14.681634], [4.576396, 2.703543, 14.686184], [4.78433, 5.602702, 14.930216], [3.295849, 1.511836, 16.861627], [5.863068, -1.07325, 16.737099], [3.382437, 6.630505, 16.686972], [5.933674, 4.077923, 16.844914], [5.931773, 6.62033, 16.780634], [4.618663, 2.802603, 0.063447], [4.632236, 5.355091, 0.081833], [2.060921, 0.251806, 0.105127], [7.195533, 5.321718, 0.102623], [4.631809, 0.255015, 0.095526], [5.878078, 4.037403, 1.834555], [5.906506, 6.606954, 1.813505], [3.385472, 1.545609, 1.879994], [5.907946, -1.012633, 1.876228], [3.327838, 6.604387, 1.895957], [7.066232, 5.293402, 3.580854], [4.676842, 0.189581, 3.649778], [9.627269, 5.394203, 3.792978], [4.655364, 5.395885, 3.546212], [2.145849, 0.270202, 3.589519], [3.098062, -0.777158, 12.849533], [7.82857, 5.475744, 12.754997], [4.694399, 1.108489, 12.557633], [4.101939, 4.858928, 12.736671], [6.442962, 3.455847, 12.781225], [4.986089, -0.539319, 10.885174], [7.022312, -1.969881, 10.950475], [3.939759, 6.625179, 10.985252], [5.978394, 5.109748, 11.01035], [2.905991, 0.991447, 10.95349], [4.219386, 4.834162, 9.225478], [6.256466, 3.323099, 9.227146], [3.188333, -0.746649, 9.203672], [7.761332, 5.312352, 9.173189], [4.734738, 1.300629, 9.232286], [5.983648, 5.090743, 7.429079], [8.012458, 3.522953, 7.408298], [4.941451, -0.474765, 7.451147], [7.029306, -1.988237, 7.479099], [4.003155, 6.610738, 7.400612], [7.839642, 5.308745, 5.756908], [4.752921, 1.327351, 5.718856], [4.144653, 4.778609, 5.713517], [6.210829, 3.396804, 5.640412], [3.241476, -0.815121, 5.517202]]}, "relaxed_by_dft_angstrom": {"symbols": ["Cu", "Cu", "Cu", "Cu", "Cu", "Cu", "Cu", "Cu", "Cu", "Cu", "Cu", "Cu", "Cu", "Cu", "Cu", "Cu", "Cu", "Cu", "Cu", "Cu", "Cu", "Cu", "Cu", "Cu", "Cu", "Cu", "Cu", "Cu", "Cu", "Cu", "Cu", "Cu", "Cu", "Cu", "Cu", "Cu", "Cu", "Cu", "Cu", "Cu", "Cu", "Cu", "Cu", "Cu", "Cu", "Cu", "Cu", "Cu", "Cu", "Cu", "Cu", "Cu", "Cu", "La", "Cu", "Cu", "Cu", "Cu", "Cu", "Cu", "Cu", "Cu", "Cu", "Cu", "Cu", "Cu", "Cu", "Cu", "Cu", "Cu", "Cu", "Cu", "Cu", "Cu", "Cu", "Cu", "Cu", "Cu", "Cu", "Cu", "Cu", "Cu", "Cu", "Cu", "Cu", "Cu", "Cu", "Cu", "Cu", "Cu", "Cu", "Cu", "Cu", "Cu", "Cu", "Cu", "Cu", "Cu", "Cu", "Cu"], "cell": [[7.587539, -2.52918, 0.0], [2.52918, 7.587539, 0.0], [0.0, 0.0, 18.470154]], "positions": [[7.50904, 2.619151, 14.955981], [1.657981, 2.862028, 14.80246], [2.377143, 5.239504, 14.822343], [9.653032, 5.379789, 14.769158], [6.912185, 0.288333, 15.066714], [8.507948, 4.015222, 16.73315], [3.344644, 4.127126, 16.824483], [5.934704, 1.497932, 16.899683], [0.789539, 1.520446, 16.731985], [8.462923, 1.496051, 16.838624], [9.690134, 5.309967, 0.065622], [7.164751, 0.216836, 0.118272], [7.193416, 2.80703, 0.105641], [2.093727, 2.786779, 0.113357], [2.117817, 5.363664, 0.111398], [0.814802, 1.495377, 1.870392], [8.439072, 1.54897, 1.811482], [8.45085, 4.084713, 1.907059], [3.380617, 4.057386, 1.862673], [5.865316, 1.549548, 1.863369], [2.015076, 2.769662, 3.573449], [2.143336, 5.244266, 3.661394], [4.576136, 2.852425, 3.769078], [7.181309, 0.350603, 3.552904], [7.194066, 2.806451, 3.571376], [8.339446, 1.780735, 12.855139], [2.654106, 2.775467, 12.59793], [9.748027, 3.906792, 12.755033], [6.751958, -0.192603, 12.769001], [1.131221, 0.851492, 12.81049], [2.419264, 4.600458, 10.956006], [4.515874, 3.070286, 11.026243], [6.542448, 1.590929, 11.029541], [8.471233, 0.037828, 10.941584], [8.061965, 3.610011, 10.95773], [6.742943, -0.194888, 9.180926], [1.18928, 0.796112, 9.179452], [8.259553, 1.81084, 9.207939], [2.707272, 2.804215, 9.225713], [9.803113, 3.821543, 9.175044], [8.520874, 0.052783, 7.425081], [2.959604, 1.01098, 7.43337], [2.431813, 4.570582, 7.453622], [4.497829, 3.059989, 7.498005], [6.517194, 1.560735, 7.411486], [2.783161, 2.77735, 5.751177], [9.818051, 3.848906, 5.72563], [6.672513, -0.273415, 5.718064], [1.161407, 0.865675, 5.655487], [8.294099, 1.719677, 5.513062], [2.1786, 0.451491, 14.93648], [7.123178, 4.9439, 14.944331], [4.604749, -0.282129, 14.677687], [4.59435, 2.699608, 14.680647], [4.799455, 5.623956, 14.924849], [3.292581, 1.50908, 16.868484], [5.858153, -1.079292, 16.742456], [3.38351, 6.634185, 16.686302], [5.936743, 4.086812, 16.86396], [5.929579, 6.624057, 16.790692], [4.617644, 2.803206, 0.067881], [4.627876, 5.359543, 0.087995], [2.05758, 0.253326, 0.110103], [7.198907, 5.32363, 0.113362], [4.63439, 0.257589, 0.09943], [5.875663, 4.041464, 1.83585], [5.905982, 6.608648, 1.813311], [3.383695, 1.546509, 1.880807], [5.908614, -1.010438, 1.883102], [3.329331, 6.606821, 1.904758], [7.065433, 5.297636, 3.584211], [4.673599, 0.197034, 3.645695], [9.631986, 5.391654, 3.796006], [4.655457, 5.398695, 3.550451], [2.147008, 0.276328, 3.591061], [3.088907, -0.775292, 12.835756], [7.82873, 5.488091, 12.76352], [4.681996, 1.09292, 12.545659], [4.0924, 4.873904, 12.729148], [6.463238, 3.467821, 12.770903], [4.987139, -0.544971, 10.878904], [7.019868, -1.970143, 10.944085], [3.933216, 6.627778, 10.974697], [5.977437, 5.10944, 11.006213], [2.901594, 0.990926, 10.947107], [4.219423, 4.834137, 9.221453], [6.256455, 3.322841, 9.225197], [3.187552, -0.748563, 9.20136], [7.758727, 5.309831, 9.168119], [4.736477, 1.299303, 9.233556], [5.983074, 5.087977, 7.426154], [8.012604, 3.522722, 7.406229], [4.943071, -0.477368, 7.449515], [7.026616, -1.988172, 7.481662], [4.002933, 6.60818, 7.39724], [7.839537, 5.309368, 5.755003], [4.754688, 1.321803, 5.721241], [4.143874, 4.774126, 5.712798], [6.212735, 3.391618, 5.640982], [3.241535, -0.813731, 5.517014]]}}, {"cell": "Σ5(100) twist boundary with one La", "site": "in place of one Cu, 0.0 Å from site 2, 12 neighbours at 2.79–2.92 Å and the next at 3.36", "energy_from_the_grain_eV": -1.778, "k_mesh": [4, 4, 2], "energy_eV": -662749.67919014, "stress_GPa": [[-0.7393, 0.0, 0.0], [0.0, -0.7393, -0.0], [0.0, -0.0, -2.6242]], "total_site_moment_bohr_magnetons": 0.0, "start_made_by": "relaxation in the learned potential PET-OMat", "start_angstrom": {"symbols": ["Cu", "Cu", "Cu", "Cu", "Cu", "Cu", "Cu", "Cu", "Cu", "Cu", "Cu", "Cu", "Cu", "Cu", "Cu", "Cu", "Cu", "Cu", "Cu", "Cu", "Cu", "La", "Cu", "Cu", "Cu", "Cu", "Cu", "Cu", "Cu", "Cu", "Cu", "Cu", "Cu", "Cu", "Cu", "Cu", "Cu", "Cu", "Cu", "Cu", "Cu", "Cu", "Cu", "Cu", "Cu", "Cu", "Cu", "Cu", "Cu", "Cu", "Cu", "Cu", "Cu", "Cu", "Cu", "Cu", "Cu", "Cu", "Cu", "Cu", "Cu", "Cu", "Cu", "Cu", "Cu", "Cu", "Cu", "Cu", "Cu", "Cu", "Cu", "Cu", "Cu", "Cu", "Cu", "Cu", "Cu", "Cu", "Cu", "Cu", "Cu", "Cu", "Cu", "Cu", "Cu", "Cu", "Cu", "Cu", "Cu", "Cu", "Cu", "Cu", "Cu", "Cu", "Cu", "Cu", "Cu", "Cu", "Cu", "Cu"], "cell": [[7.587539, -2.52918, 0.0], [2.52918, 7.587539, 0.0], [0.0, 0.0, 18.470154]], "positions": [[7.262056, 2.406019, 14.922378], [2.290061, 2.346371, 14.922378], [2.276703, 4.948557, 14.710344], [9.850884, 5.021563, 14.922378], [7.418327, -0.098752, 14.913072], [8.622583, 3.667141, 16.643343], [3.518362, 3.700793, 16.643343], [6.050032, 1.12429, 16.616024], [1.012113, 1.154788, 16.697388], [8.616478, 1.177718, 16.643343], [9.857908, 4.96753, -0.061975], [7.293257, -0.112794, -0.073697], [7.316089, 2.413043, -0.061975], [2.283037, 2.400404, -0.061975], [2.276703, 4.948557, -0.025706], [1.012113, 1.154788, 1.694252], [8.54743, 1.127478, 1.651539], [8.572343, 3.736189, 1.651539], [3.568602, 3.631745, 1.651539], [6.013433, 1.160451, 1.785288], [2.208897, 2.059459, 3.624949], [2.276703, 4.948557, 3.795534], [4.579807, 2.505467, 3.561372], [7.421152, 0.116273, 3.561372], [6.975144, 2.487183, 3.624949], [8.150946, 2.111251, 12.788457], [2.584829, 3.235261, 12.788457], [9.556116, 4.132673, 12.788457], [6.522863, 0.205912, 12.783852], [1.012113, 1.154788, 13.006073], [2.276703, 4.948557, 10.996439], [4.321893, 3.437911, 11.071545], [6.321777, 1.951659, 11.079391], [8.353596, 0.374187, 11.071545], [7.819052, 3.930023, 11.071545], [6.588171, 0.159494, 9.314044], [1.012113, 1.154788, 9.293664], [8.090593, 2.161585, 9.274466], [2.534495, 3.174908, 9.274466], [9.60645, 4.193026, 9.274466], [8.34458, 0.358741, 7.509112], [2.785686, 1.364902, 7.547111], [2.276703, 4.948557, 7.489019], [4.337339, 3.428895, 7.509112], [6.280587, 1.910394, 7.547111], [2.583373, 3.084578, 5.83501], [9.557572, 4.283356, 5.83501], [6.519254, 0.146146, 5.744109], [1.012113, 1.154788, 5.606346], [8.000263, 2.112707, 5.83501], [2.193438, -0.120853, 14.913072], [7.346113, 4.865292, 14.913072], [4.805882, -0.109802, 14.690012], [4.794832, 2.502642, 14.913072], [4.878889, 4.961915, 14.922378], [3.57179, 1.134348, 16.616024], [6.039974, -1.353952, 16.616024], [3.524467, 6.190216, 16.643343], [6.070472, 3.683967, 16.697388], [6.090912, 6.243645, 16.616024], [4.808874, 2.377572, -0.073697], [4.824856, 4.954891, -0.061975], [2.318508, -0.106811, -0.073697], [7.332071, 4.990362, -0.073697], [4.805882, -0.109802, -0.028273], [6.070472, 3.683967, 1.694252], [6.127512, 6.207483, 1.785288], [3.535629, 1.097748, 1.785288], [6.076136, -1.317353, 1.785288], [3.593515, 6.240456, 1.651539], [7.561138, 4.862467, 3.561372], [4.805882, -0.109802, 3.772106], [9.932048, 5.308475, 3.624949], [5.165801, 4.880751, 3.624949], [2.190613, -0.335878, 3.561372], [3.088902, -0.425517, 12.783852], [7.650777, 5.760756, 12.783852], [4.490168, 1.607178, 12.783852], [3.989999, 5.256683, 12.788457], [6.070472, 3.683967, 13.006073], [4.805882, -0.109802, 11.009999], [6.867344, -1.625697, 11.079391], [3.787349, 6.993747, 11.071545], [5.819168, 5.416275, 11.079391], [2.744421, 1.406092, 11.079391], [4.050352, 5.206349, 9.274466], [6.070472, 3.683967, 9.293664], [3.023594, -0.379099, 9.314044], [7.604359, 5.695448, 9.314044], [4.536586, 1.672487, 9.314044], [5.860358, 5.45754, 7.547111], [7.803606, 3.939039, 7.509112], [4.805882, -0.109802, 7.565484], [6.826079, -1.584507, 7.547111], [3.796365, 7.009193, 7.509112], [7.591011, 5.764365, 5.744109], [4.549934, 1.603569, 5.744109], [4.140682, 5.255227, 5.83501], [6.070472, 3.683967, 5.606346], [3.092511, -0.365751, 5.744109]]}, "relaxed_by_dft_angstrom": {"symbols": ["Cu", "Cu", "Cu", "Cu", "Cu", "Cu", "Cu", "Cu", "Cu", "Cu", "Cu", "Cu", "Cu", "Cu", "Cu", "Cu", "Cu", "Cu", "Cu", "Cu", "Cu", "La", "Cu", "Cu", "Cu", "Cu", "Cu", "Cu", "Cu", "Cu", "Cu", "Cu", "Cu", "Cu", "Cu", "Cu", "Cu", "Cu", "Cu", "Cu", "Cu", "Cu", "Cu", "Cu", "Cu", "Cu", "Cu", "Cu", "Cu", "Cu", "Cu", "Cu", "Cu", "Cu", "Cu", "Cu", "Cu", "Cu", "Cu", "Cu", "Cu", "Cu", "Cu", "Cu", "Cu", "Cu", "Cu", "Cu", "Cu", "Cu", "Cu", "Cu", "Cu", "Cu", "Cu", "Cu", "Cu", "Cu", "Cu", "Cu", "Cu", "Cu", "Cu", "Cu", "Cu", "Cu", "Cu", "Cu", "Cu", "Cu", "Cu", "Cu", "Cu", "Cu", "Cu", "Cu", "Cu", "Cu", "Cu", "Cu"], "cell": [[7.587539, -2.52918, 0.0], [2.52918, 7.587539, 0.0], [0.0, 0.0, 18.470154]], "positions": [[7.263454, 2.407784, 14.922692], [2.288296, 2.347769, 14.922692], [2.276703, 4.948557, 14.71368], [9.852649, 5.020165, 14.922692], [7.417932, -0.097133, 14.908892], [8.620868, 3.66725, 16.641835], [3.520077, 3.700684, 16.641835], [6.049774, 1.125106, 16.60751], [1.012113, 1.154788, 16.696468], [8.616369, 1.176003, 16.641835], [9.854453, 4.967837, -0.068402], [7.289336, -0.111783, -0.082421], [7.315782, 2.409589, -0.068402], [2.286491, 2.400098, -0.068402], [2.276703, 4.948557, -0.031096], [1.012113, 1.154788, 1.679083], [8.544089, 1.121846, 1.640169], [8.56671, 3.73953, 1.640169], [3.574234, 3.628404, 1.640169], [6.007714, 1.16551, 1.781388], [2.185848, 2.035628, 3.625368], [2.276703, 4.948557, 3.806615], [4.558126, 2.491237, 3.562871], [7.406922, 0.137954, 3.562871], [6.951313, 2.510232, 3.625368], [8.149764, 2.109323, 12.7898], [2.586757, 3.234079, 12.7898], [9.554188, 4.133855, 12.7898], [6.524966, 0.198723, 12.780864], [1.012113, 1.154788, 13.004862], [2.276703, 4.948557, 10.997536], [4.320276, 3.440976, 11.071326], [6.321952, 1.950786, 11.082206], [8.35666, 0.375804, 11.071326], [7.820669, 3.926959, 11.071326], [6.590301, 0.16157, 9.321065], [1.012113, 1.154788, 9.296899], [8.091539, 2.16038, 9.275445], [2.5357, 3.175854, 9.275445], [9.605245, 4.19208, 9.275445], [8.3455, 0.358435, 7.514375], [2.789705, 1.361404, 7.558412], [2.276703, 4.948557, 7.482987], [4.337645, 3.429815, 7.514375], [6.277088, 1.906375, 7.558412], [2.589802, 3.06596, 5.843833], [9.551143, 4.301974, 5.843833], [6.520114, 0.133611, 5.749914], [1.012113, 1.154788, 5.624873], [7.981645, 2.106278, 5.843833], [2.193833, -0.122472, 14.908892], [7.347732, 4.865687, 14.908892], [4.805882, -0.109802, 14.685917], [4.793213, 2.502247, 14.908892], [4.877491, 4.96015, 14.922692], [3.570974, 1.134089, 16.60751], [6.040791, -1.353694, 16.60751], [3.524576, 6.191931, 16.641835], [6.070472, 3.683967, 16.696468], [6.091171, 6.242828, 16.60751], [4.807863, 2.373651, -0.082421], [4.825162, 4.958346, -0.068402], [2.322429, -0.107822, -0.082421], [7.333082, 4.994283, -0.082421], [4.805882, -0.109802, -0.037316], [6.070472, 3.683967, 1.679083], [6.13323, 6.202424, 1.781388], [3.53057, 1.09203, 1.781388], [6.081195, -1.311634, 1.781388], [3.596856, 6.246089, 1.640169], [7.582819, 4.876697, 3.562871], [4.805882, -0.109802, 3.774945], [9.955096, 5.332306, 3.625368], [5.189632, 4.857703, 3.625368], [2.204843, -0.357559, 3.562871], [3.086799, -0.418327, 12.780864], [7.643587, 5.758653, 12.780864], [4.497357, 1.609281, 12.780864], [3.991181, 5.258611, 12.7898], [6.070472, 3.683967, 13.004862], [4.805882, -0.109802, 11.006505], [6.866471, -1.625872, 11.082206], [3.784284, 6.99213, 11.071326], [5.818993, 5.417148, 11.082206], [2.745294, 1.406267, 11.082206], [4.049406, 5.207554, 9.275445], [6.070472, 3.683967, 9.296899], [3.021464, -0.381175, 9.321065], [7.606435, 5.693318, 9.321065], [4.53451, 1.674616, 9.321065], [5.863856, 5.461559, 7.558412], [7.8033, 3.938119, 7.514375], [4.805882, -0.109802, 7.575249], [6.82206, -1.581008, 7.558412], [3.795445, 7.009499, 7.514375], [7.578476, 5.763505, 5.749914], [4.562469, 1.60443, 5.749914], [4.1593, 5.261656, 5.843833], [6.070472, 3.683967, 5.624873], [3.09165, -0.353216, 5.749914]]}}], "run_times": ["r²SCAN equation of state in the DFT code (1 atoms): 16 s on 16 vCPUs (Intel Xeon).", "vibrations with the learned potential PET-OMat (108 atoms): 66 s on 16 vCPUs (Intel Xeon).", "search for sites, and vibrations, with the learned potential PET-OMat, 4 runs (88 to 108 atoms): 111 to 347 s each on 16 vCPUs (AMD EPYC, Intel Xeon).", "r²SCAN relaxation, 14 runs (88 to 108 atoms): 35 to 808 s each on 16 vCPUs (AMD EPYC, Intel Xeon).", "search for the boundary's structure with the learned potential PET-OMat, 3 runs (88 to 100 atoms): 44 to 54 s each on 16 vCPUs (Intel Xeon)."]}